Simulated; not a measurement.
{"material": "Cl in Cu at 650 K", "family": "solutes at the grain boundaries of a chip's metals", "design": {"metal": "Cu", "solute": "Cl", "kelvin": 650}, "subject": "A solute's segregation to high-angle grain boundaries of a metal", "method": "The DFT code: r²SCAN with PAW at 420 eV and Gaussian smearing of 0.2 eV, extrapolated to none, with spin where the host is Ni, and a starting spin on solutes that may keep one. One solute lies in a cube of 108 atoms, or at one of three high-angle boundaries in a periodic bicrystal of 88 to 100. The learned potential PET-OMat (or PET-MAD, for O and F in Ni) picks up to four sites at each, and DFT relaxes them. The boundaries' widths, the harmonic vibrations and the thermal expansion come from such a potential. White and Coghlan's isotherm combines the sites. Each energy is corrected, from DFT's stress, for the strain that the cell would release if the grain could swell or the boundary widen. The boundary's stiffness is the potential's.", "check_against_measurements": {"summary": "Fourteen pairs, eleven in Cu or Ni and one each in Al, Pt and Nb, were compared with tracer diffusion, Auger spectra, microanalysis and boundary energies (among them Divinski and co-workers' on Ag, Bi, Ge and Ni in Cu), whose methods can differ by 0.3 eV, and by 0.9 for Fe in Cu. The change between two solutes, which was tested only in Cu and Ni, was 0.28 eV off, against 0.46 for predicting no change (in Cu alone, 0.27 against 0.34), with 17 of 18 large changes in the right direction, and our values were on average 0.2 eV too strong, and up to 0.5, or 0.7 for Co in Nb, a metal that isn't offered because one of our boundaries in it is unsound. The measured values were about 0.6 of ours, so the error grows with the strength, and none stronger than −1.1 eV was checked outside Fe. In Fe, which isn't offered, ten pairs did worse than predicting no change (0.55 against 0.35). Six more pairs, whose measurements are probably only bounds, came out 0.2 to 0.7 eV stronger than those, and nothing checks a solute in Ag, the deepest site or the added volume. The clean boundaries' energies, which the reports print, failed a check against hot metals (0.92 J/m² in Cu, against 0.63).", "properties": {"free energy of segregation to the boundaries": {"bar": "missed, with an error in a change of 0.28 eV on the fourteen pairs that we picked after seeing the measurements and before calculating, which is just at the bar and beats the 0.46 of predicting no change, and of 0.47 eV, with 12 of 18 large changes in the right direction, under the rules as first written, where predicting no change gives 0.39", "least_change_taken_as_resolved": "0.55 eV"}}, "failed": {"a clean boundary's energy": "an error in a change of 0.60 in the logarithm, against a bar of 0.30 and 0.50 for predicting no change"}}, "limits": "Three ordered boundaries stand for a polycrystal's. The sites fill independently, so solutes neither attract nor repel one another, beyond their own images 7 to 10 Å away. Whether the solute would dissolve or precipitate isn't tested. A site is set aside if the boundary rebuilds around it and stays so without the solute. In the small cell one grain can slide about 1 Å towards a solute. Such sites are kept, and their number is rough. A solute with no preference comes out near −0.05 eV, since the sites that are counted can make several monolayers. A solute with spin starts from one state in each cell, and no lower one is sought. In test cells of non-magnetic metals, of which only Cu's had a grain boundary, other starts lowered none by more than 0.13 eV, except Co in Au (0.7 eV).", "values": [{"property": "volume that one dissolved atom adds", "value": 8.566, "unit": "Å³"}, {"property": "free energy of segregation to the boundaries", "value": -1.073, "unit": "eV"}, {"property": "segregation energy at the deepest site that was calculated", "value": -1.339, "unit": "eV"}], "free_energy_of_segregation_eV_by_kelvin": {"400": -1.13, "500": -1.102, "600": -1.082, "700": -1.065, "800": -1.05, "900": -1.036}, "report": "Cu is fcc here, with a = 3.577 Å and a bulk modulus of 163 GPa.\nIn the grain, Cl (in place of one Cu, 12 neighbours at 2.61 Å and the next at 3.59) changes the volume by +8.57 Å³, or +75% of one Cu atom's. The learned potential PET-OMat relaxed that cell, and r²SCAN relaxed it further.\nThe energy to move one Cl from the grain to each site, without vibrations, so that a negative one attracts it. The learned potential PET-OMat picked and first relaxed these sites, and r²SCAN in the DFT code relaxed them further wherever its forces asked for that. A site's number names a place in that clean boundary, and is the same for every solute in this metal. Its count can take in other sites that are nearly alike.\n  Σ5(210) tilt, clean 1.04 J/m² at 0 K:\n    -1.34 eV, counted as 14.0 sites/nm² (in place of one Cu, with the grains slid, 10 neighbours at 2.21–3.03 Å and the next at 3.33)\n    -1.02 eV, counted as 7.0 sites/nm² (interstitial, 5 neighbours at 2.30–2.53 Å and the next at 2.95)\n    -1.01 eV, counted as 7.0 sites/nm² (in place of one Cu, 0.5 Å from site 3, 12 neighbours at 2.39–3.03 Å and the next at 3.57)\n    -0.92 eV, counted as 14.0 sites/nm² (in place of one Cu, 0.7 Å from site 2, 5 neighbours at 2.42–2.47 Å and the next at 2.78)\n    Sites set aside, since the metal stayed rebuilt in the potential once the solute was gone: 1.\n  Σ9(221) tilt, clean 0.86 J/m² at 0 K:\n    -0.80 eV, counted as 5.2 sites/nm² (in place of one Cu, 0.3 Å from site 2, with like sites only 2.53 Å apart, 10 neighbours at 2.43–2.80 Å and the next at 3.49)\n    -0.78 eV, counted as 5.2 sites/nm² (in place of one Cu, 0.2 Å from site 3, with like sites only 2.53 Å apart, 11 neighbours at 2.30–2.99 Å and the next at 3.41)\n    -0.75 eV, counted as 5.2 sites/nm² (in place of one Cu, 0.2 Å from site 4, with like sites only 2.53 Å apart, 11 neighbours at 2.30–2.87 Å and the next at 3.38)\n    Sites set aside, since the metal stayed rebuilt in the potential once the solute was gone: 5.\n  Σ5(100) twist, clean 0.87 J/m² at 0 K:\n    -1.00 eV, counted as 25.0 sites/nm² (in place of one Cu, 0.4 Å from site 1, with like sites only 2.35 Å apart, 10 neighbours at 2.30–2.93 Å and the next at 3.25)\n    -0.81 eV, counted as 6.3 sites/nm² (in place of one Cu, 0.3 Å from site 2, 12 neighbours at 2.51–2.95 Å and the next at 3.47)\n    -0.48 eV, counted as 25.0 sites/nm² (in place of one Cu, 1.1 Å from site 3, with like sites only 2.49 Å apart, 6 neighbours at 2.36–2.62 Å and the next at 3.04)\n    -0.48 eV, counted as 25.0 sites/nm² (interstitial, with like sites only 2.02 Å apart, 6 neighbours at 2.26–2.59 Å and the next at 2.89)\n    Sites set aside, since the metal stayed rebuilt in the potential once the solute was gone: 1.\nTo the three boundaries together, at 650 K and a quarter of a monolayer, the free energy of segregation is -1.07 eV. It would be -1.16 without the vibrations and thermal expansion, which are the learned potential's, on the structures that it relaxed.", "cells": [{"cell": "clean grain", "dft_version": "0.2.0", "k_mesh": [6, 6, 6], "energy_eV": -716173.368090774, "stress_GPa": [[-0.0239, 0.0, -0.0], [0.0, -0.0239, -0.0], [-0.0, -0.0, -0.0239]], "total_site_moment_bohr_magnetons": 0.0, "start_made_by": "the ideal lattice", "start_angstrom": {"symbols": ["Cu", "Cu", "Cu", "Cu", "Cu", "Cu", "Cu", "Cu", "Cu", "Cu", "Cu", "Cu", "Cu", "Cu", "Cu", "Cu", "Cu", "Cu", "Cu", "Cu", "Cu", "Cu", "Cu", "Cu", "Cu", "Cu", "Cu", "Cu", "Cu", "Cu", "Cu", "Cu", "Cu", "Cu", "Cu", "Cu", "Cu", "Cu", "Cu", "Cu", "Cu", "Cu", "Cu", "Cu", "Cu", "Cu", "Cu", "Cu", "Cu", "Cu", "Cu", "Cu", "Cu", "Cu", "Cu", "Cu", "Cu", "Cu", "Cu", "Cu", "Cu", "Cu", "Cu", "Cu", "Cu", "Cu", "Cu", "Cu", "Cu", "Cu", "Cu", "Cu", "Cu", "Cu", "Cu", "Cu", "Cu", "Cu", "Cu", "Cu", "Cu", "Cu", "Cu", "Cu", "Cu", "Cu", "Cu", "Cu", "Cu", "Cu", "Cu", "Cu", "Cu", "Cu", "Cu", "Cu", "Cu", "Cu", "Cu", "Cu", "Cu", "Cu", "Cu", "Cu", "Cu", "Cu", "Cu", "Cu"], "cell": [[10.7304, 0.0, 0.0], [0.0, 10.7304, 0.0], [0.0, 0.0, 10.7304]], "positions": [[0.0, 0.0, 0.0], [0.0, 1.7884, 1.7884], [1.7884, 0.0, 1.7884], [1.7884, 1.7884, 0.0], [0.0, 0.0, 3.5768], [0.0, 1.7884, 5.3652], [1.7884, 0.0, 5.3652], [1.7884, 1.7884, 3.5768], [0.0, 0.0, 7.1536], [0.0, 1.7884, 8.942], [1.7884, 0.0, 8.942], [1.7884, 1.7884, 7.1536], [0.0, 3.5768, 0.0], [0.0, 5.3652, 1.7884], [1.7884, 3.5768, 1.7884], [1.7884, 5.3652, 0.0], [0.0, 3.5768, 3.5768], [0.0, 5.3652, 5.3652], [1.7884, 3.5768, 5.3652], [1.7884, 5.3652, 3.5768], [0.0, 3.5768, 7.1536], [0.0, 5.3652, 8.942], [1.7884, 3.5768, 8.942], [1.7884, 5.3652, 7.1536], [0.0, 7.1536, 0.0], [0.0, 8.942, 1.7884], [1.7884, 7.1536, 1.7884], [1.7884, 8.942, 0.0], [0.0, 7.1536, 3.5768], [0.0, 8.942, 5.3652], [1.7884, 7.1536, 5.3652], [1.7884, 8.942, 3.5768], [0.0, 7.1536, 7.1536], [0.0, 8.942, 8.942], [1.7884, 7.1536, 8.942], [1.7884, 8.942, 7.1536], [3.5768, 0.0, 0.0], [3.5768, 1.7884, 1.7884], [5.3652, 0.0, 1.7884], [5.3652, 1.7884, 0.0], [3.5768, 0.0, 3.5768], [3.5768, 1.7884, 5.3652], [5.3652, 0.0, 5.3652], [5.3652, 1.7884, 3.5768], [3.5768, 0.0, 7.1536], [3.5768, 1.7884, 8.942], [5.3652, 0.0, 8.942], [5.3652, 1.7884, 7.1536], [3.5768, 3.5768, 0.0], [3.5768, 5.3652, 1.7884], [5.3652, 3.5768, 1.7884], [5.3652, 5.3652, 0.0], [3.5768, 3.5768, 3.5768], [3.5768, 5.3652, 5.3652], [5.3652, 3.5768, 5.3652], [5.3652, 5.3652, 3.5768], [3.5768, 3.5768, 7.1536], [3.5768, 5.3652, 8.942], [5.3652, 3.5768, 8.942], [5.3652, 5.3652, 7.1536], [3.5768, 7.1536, 0.0], [3.5768, 8.942, 1.7884], [5.3652, 7.1536, 1.7884], [5.3652, 8.942, 0.0], [3.5768, 7.1536, 3.5768], [3.5768, 8.942, 5.3652], [5.3652, 7.1536, 5.3652], [5.3652, 8.942, 3.5768], [3.5768, 7.1536, 7.1536], [3.5768, 8.942, 8.942], [5.3652, 7.1536, 8.942], [5.3652, 8.942, 7.1536], [7.1536, 0.0, 0.0], [7.1536, 1.7884, 1.7884], [8.942, 0.0, 1.7884], [8.942, 1.7884, 0.0], [7.1536, 0.0, 3.5768], [7.1536, 1.7884, 5.3652], [8.942, 0.0, 5.3652], [8.942, 1.7884, 3.5768], [7.1536, 0.0, 7.1536], [7.1536, 1.7884, 8.942], [8.942, 0.0, 8.942], [8.942, 1.7884, 7.1536], [7.1536, 3.5768, 0.0], [7.1536, 5.3652, 1.7884], [8.942, 3.5768, 1.7884], [8.942, 5.3652, 0.0], [7.1536, 3.5768, 3.5768], [7.1536, 5.3652, 5.3652], [8.942, 3.5768, 5.3652], [8.942, 5.3652, 3.5768], [7.1536, 3.5768, 7.1536], [7.1536, 5.3652, 8.942], [8.942, 3.5768, 8.942], [8.942, 5.3652, 7.1536], [7.1536, 7.1536, 0.0], [7.1536, 8.942, 1.7884], [8.942, 7.1536, 1.7884], [8.942, 8.942, 0.0], [7.1536, 7.1536, 3.5768], [7.1536, 8.942, 5.3652], [8.942, 7.1536, 5.3652], [8.942, 8.942, 3.5768], [7.1536, 7.1536, 7.1536], [7.1536, 8.942, 8.942], [8.942, 7.1536, 8.942], [8.942, 8.942, 7.1536]]}, "relaxed_by_dft_angstrom": {"symbols": ["Cu", "Cu", "Cu", "Cu", "Cu", "Cu", "Cu", "Cu", "Cu", "Cu", "Cu", "Cu", "Cu", "Cu", "Cu", "Cu", "Cu", "Cu", "Cu", "Cu", "Cu", "Cu", "Cu", "Cu", "Cu", "Cu", "Cu", "Cu", "Cu", "Cu", "Cu", "Cu", "Cu", "Cu", "Cu", "Cu", "Cu", "Cu", "Cu", "Cu", "Cu", "Cu", "Cu", "Cu", "Cu", "Cu", "Cu", "Cu", "Cu", "Cu", "Cu", "Cu", "Cu", "Cu", "Cu", "Cu", "Cu", "Cu", "Cu", "Cu", "Cu", "Cu", "Cu", "Cu", "Cu", "Cu", "Cu", "Cu", "Cu", "Cu", "Cu", "Cu", "Cu", "Cu", "Cu", "Cu", "Cu", "Cu", "Cu", "Cu", "Cu", "Cu", "Cu", "Cu", "Cu", "Cu", "Cu", "Cu", "Cu", "Cu", "Cu", "Cu", "Cu", "Cu", "Cu", "Cu", "Cu", "Cu", "Cu", "Cu", "Cu", "Cu", "Cu", "Cu", "Cu", "Cu", "Cu", "Cu"], "cell": [[10.7304, 0.0, 0.0], [0.0, 10.7304, 0.0], [0.0, 0.0, 10.7304]], "positions": [[-0.0, -0.0, -0.0], [-0.0, 1.7884, 1.7884], [1.7884, -0.0, 1.7884], [1.7884, 1.7884, -0.0], [-0.0, -0.0, 3.5768], [-0.0, 1.7884, 5.3652], [1.7884, -0.0, 5.3652], [1.7884, 1.7884, 3.5768], [-0.0, -0.0, 7.1536], [-0.0, 1.7884, 8.942], [1.7884, -0.0, 8.942], [1.7884, 1.7884, 7.1536], [-0.0, 3.5768, -0.0], [-0.0, 5.3652, 1.7884], [1.7884, 3.5768, 1.7884], [1.7884, 5.3652, -0.0], [-0.0, 3.5768, 3.5768], [-0.0, 5.3652, 5.3652], [1.7884, 3.5768, 5.3652], [1.7884, 5.3652, 3.5768], [-0.0, 3.5768, 7.1536], [-0.0, 5.3652, 8.942], [1.7884, 3.5768, 8.942], [1.7884, 5.3652, 7.1536], [-0.0, 7.1536, -0.0], [-0.0, 8.942, 1.7884], [1.7884, 7.1536, 1.7884], [1.7884, 8.942, -0.0], [-0.0, 7.1536, 3.5768], [-0.0, 8.942, 5.3652], [1.7884, 7.1536, 5.3652], [1.7884, 8.942, 3.5768], [-0.0, 7.1536, 7.1536], [-0.0, 8.942, 8.942], [1.7884, 7.1536, 8.942], [1.7884, 8.942, 7.1536], [3.5768, -0.0, -0.0], [3.5768, 1.7884, 1.7884], [5.3652, -0.0, 1.7884], [5.3652, 1.7884, -0.0], [3.5768, -0.0, 3.5768], [3.5768, 1.7884, 5.3652], [5.3652, -0.0, 5.3652], [5.3652, 1.7884, 3.5768], [3.5768, -0.0, 7.1536], [3.5768, 1.7884, 8.942], [5.3652, -0.0, 8.942], [5.3652, 1.7884, 7.1536], [3.5768, 3.5768, -0.0], [3.5768, 5.3652, 1.7884], [5.3652, 3.5768, 1.7884], [5.3652, 5.3652, -0.0], [3.5768, 3.5768, 3.5768], [3.5768, 5.3652, 5.3652], [5.3652, 3.5768, 5.3652], [5.3652, 5.3652, 3.5768], [3.5768, 3.5768, 7.1536], [3.5768, 5.3652, 8.942], [5.3652, 3.5768, 8.942], [5.3652, 5.3652, 7.1536], [3.5768, 7.1536, -0.0], [3.5768, 8.942, 1.7884], [5.3652, 7.1536, 1.7884], [5.3652, 8.942, -0.0], [3.5768, 7.1536, 3.5768], [3.5768, 8.942, 5.3652], [5.3652, 7.1536, 5.3652], [5.3652, 8.942, 3.5768], [3.5768, 7.1536, 7.1536], [3.5768, 8.942, 8.942], [5.3652, 7.1536, 8.942], [5.3652, 8.942, 7.1536], [7.1536, -0.0, -0.0], [7.1536, 1.7884, 1.7884], [8.942, -0.0, 1.7884], [8.942, 1.7884, -0.0], [7.1536, -0.0, 3.5768], [7.1536, 1.7884, 5.3652], [8.942, -0.0, 5.3652], [8.942, 1.7884, 3.5768], [7.1536, -0.0, 7.1536], [7.1536, 1.7884, 8.942], [8.942, -0.0, 8.942], [8.942, 1.7884, 7.1536], [7.1536, 3.5768, -0.0], [7.1536, 5.3652, 1.7884], [8.942, 3.5768, 1.7884], [8.942, 5.3652, -0.0], [7.1536, 3.5768, 3.5768], [7.1536, 5.3652, 5.3652], [8.942, 3.5768, 5.3652], [8.942, 5.3652, 3.5768], [7.1536, 3.5768, 7.1536], [7.1536, 5.3652, 8.942], [8.942, 3.5768, 8.942], [8.942, 5.3652, 7.1536], [7.1536, 7.1536, -0.0], [7.1536, 8.942, 1.7884], [8.942, 7.1536, 1.7884], [8.942, 8.942, -0.0], [7.1536, 7.1536, 3.5768], [7.1536, 8.942, 5.3652], [8.942, 7.1536, 5.3652], [8.942, 8.942, 3.5768], [7.1536, 7.1536, 7.1536], [7.1536, 8.942, 8.942], [8.942, 7.1536, 8.942], [8.942, 8.942, 7.1536]]}}, {"cell": "grain with one Cl", "site": "in place of one Cu, 12 neighbours at 2.61 Å and the next at 3.59", "energy_from_the_grain_eV": 0.0, "k_mesh": [6, 6, 6], "energy_eV": -710623.9740437559, "stress_GPa": [[-1.1554, -0.0, -0.0], [-0.0, -1.1554, -0.0], [-0.0, -0.0, -1.1554]], "total_site_moment_bohr_magnetons": 0.0, "start_made_by": "relaxation in the learned potential PET-OMat", "start_angstrom": {"symbols": ["Cl", "Cu", "Cu", "Cu", "Cu", "Cu", "Cu", "Cu", "Cu", "Cu", "Cu", "Cu", "Cu", "Cu", "Cu", "Cu", "Cu", "Cu", "Cu", "Cu", "Cu", "Cu", "Cu", "Cu", "Cu", "Cu", "Cu", "Cu", "Cu", "Cu", "Cu", "Cu", "Cu", "Cu", "Cu", "Cu", "Cu", "Cu", "Cu", "Cu", "Cu", "Cu", "Cu", "Cu", "Cu", "Cu", "Cu", "Cu", "Cu", "Cu", "Cu", "Cu", "Cu", "Cu", "Cu", "Cu", "Cu", "Cu", "Cu", "Cu", "Cu", "Cu", "Cu", "Cu", "Cu", "Cu", "Cu", "Cu", "Cu", "Cu", "Cu", "Cu", "Cu", "Cu", "Cu", "Cu", "Cu", "Cu", "Cu", "Cu", "Cu", "Cu", "Cu", "Cu", "Cu", "Cu", "Cu", "Cu", "Cu", "Cu", "Cu", "Cu", "Cu", "Cu", "Cu", "Cu", "Cu", "Cu", "Cu", "Cu", "Cu", "Cu", "Cu", "Cu", "Cu", "Cu", "Cu", "Cu"], "cell": [[10.7304, 0.0, 0.0], [0.0, 10.7304, 0.0], [0.0, 0.0, 10.7304]], "positions": [[0.001142, 0.002503, 0.005775], [0.001142, 1.845411, 1.848683], [1.844049, 0.002503, 1.848683], [1.844049, 1.845411, 0.005775], [0.001142, 0.002503, 3.593109], [0.001142, 1.795159, 5.370975], [1.793797, 0.002503, 5.370975], [1.796009, 1.79737, 3.592197], [0.001142, 0.002503, 7.148841], [0.001142, 1.845411, 8.893268], [1.844049, 0.002503, 8.893268], [1.796009, 1.79737, 7.149753], [0.001142, 3.589837, 0.005775], [0.001142, 5.367703, 1.798431], [1.796009, 3.588925, 1.800642], [1.793797, 5.367703, 0.005775], [0.001142, 3.595375, 3.598647], [0.001142, 5.367703, 5.370975], [1.794836, 3.582916, 5.370975], [1.794836, 5.367703, 3.586188], [0.001142, 3.595375, 7.143303], [0.001142, 5.367703, 8.943519], [1.796009, 3.588925, 8.941308], [1.794836, 5.367703, 7.155762], [0.001142, 7.145569, 0.005775], [0.001142, 8.889995, 1.848683], [1.796009, 7.146481, 1.800642], [1.844049, 8.889995, 0.005775], [0.001142, 7.140031, 3.598647], [0.001142, 8.940247, 5.370975], [1.794836, 7.15249, 5.370975], [1.796009, 8.938036, 3.592197], [0.001142, 7.140031, 7.143303], [0.001142, 8.889995, 8.893268], [1.796009, 7.146481, 8.941308], [1.796009, 8.938036, 7.149753], [3.588476, 0.002503, 0.005775], [3.587564, 1.79737, 1.800642], [5.366342, 0.002503, 1.798431], [5.366342, 1.795159, 0.005775], [3.594014, 0.002503, 3.598647], [3.581555, 1.796197, 5.370975], [5.366342, 0.002503, 5.370975], [5.366342, 1.796197, 3.586188], [3.594014, 0.002503, 7.143303], [3.587564, 1.79737, 8.941308], [5.366342, 0.002503, 8.943519], [5.366342, 1.796197, 7.155762], [3.594014, 3.595375, 0.005775], [3.581555, 5.367703, 1.799469], [5.366342, 3.582916, 1.799469], [5.366342, 5.367703, 0.005775], [3.581915, 3.583276, 3.586549], [3.581355, 5.367703, 5.370975], [5.366342, 3.582716, 5.370975], [5.366342, 5.367703, 3.585989], [3.581915, 3.583276, 7.155402], [3.581555, 5.367703, 8.942481], [5.366342, 3.582916, 8.942481], [5.366342, 5.367703, 7.155962], [3.594014, 7.140031, 0.005775], [3.587564, 8.938036, 1.800642], [5.366342, 7.15249, 1.799469], [5.366342, 8.940247, 0.005775], [3.581915, 7.15213, 3.586549], [3.581555, 8.939209, 5.370975], [5.366342, 7.15269, 5.370975], [5.366342, 8.939209, 3.586188], [3.581915, 7.15213, 7.155402], [3.587564, 8.938036, 8.941308], [5.366342, 7.15249, 8.942481], [5.366342, 8.939209, 7.155762], [7.144207, 0.002503, 0.005775], [7.14512, 1.79737, 1.800642], [8.888634, 0.002503, 1.848683], [8.888634, 1.845411, 0.005775], [7.13867, 0.002503, 3.598647], [7.151129, 1.796197, 5.370975], [8.938886, 0.002503, 5.370975], [8.936675, 1.79737, 3.592197], [7.13867, 0.002503, 7.143303], [7.14512, 1.79737, 8.941308], [8.888634, 0.002503, 8.893268], [8.936675, 1.79737, 7.149753], [7.13867, 3.595375, 0.005775], [7.151129, 5.367703, 1.799469], [8.936675, 3.588925, 1.800642], [8.938886, 5.367703, 0.005775], [7.150768, 3.583276, 3.586549], [7.151328, 5.367703, 5.370975], [8.937848, 3.582916, 5.370975], [8.937848, 5.367703, 3.586188], [7.150768, 3.583276, 7.155402], [7.151129, 5.367703, 8.942481], [8.936675, 3.588925, 8.941308], [8.937848, 5.367703, 7.155762], [7.13867, 7.140031, 0.005775], [7.14512, 8.938036, 1.800642], [8.936675, 7.146481, 1.800642], [8.888634, 8.889995, 0.005775], [7.150768, 7.15213, 3.586549], [7.151129, 8.939209, 5.370975], [8.937848, 7.15249, 5.370975], [8.936675, 8.938036, 3.592197], [7.150768, 7.15213, 7.155402], [7.14512, 8.938036, 8.941308], [8.936675, 7.146481, 8.941308], [8.936675, 8.938036, 7.149753]]}, "relaxed_by_dft_angstrom": {"symbols": ["Cl", "Cu", "Cu", "Cu", "Cu", "Cu", "Cu", "Cu", "Cu", "Cu", "Cu", "Cu", "Cu", "Cu", "Cu", "Cu", "Cu", "Cu", "Cu", "Cu", "Cu", "Cu", "Cu", "Cu", "Cu", "Cu", "Cu", "Cu", "Cu", "Cu", "Cu", "Cu", "Cu", "Cu", "Cu", "Cu", "Cu", "Cu", "Cu", "Cu", "Cu", "Cu", "Cu", "Cu", "Cu", "Cu", "Cu", "Cu", "Cu", "Cu", "Cu", "Cu", "Cu", "Cu", "Cu", "Cu", "Cu", "Cu", "Cu", "Cu", "Cu", "Cu", "Cu", "Cu", "Cu", "Cu", "Cu", "Cu", "Cu", "Cu", "Cu", "Cu", "Cu", "Cu", "Cu", "Cu", "Cu", "Cu", "Cu", "Cu", "Cu", "Cu", "Cu", "Cu", "Cu", "Cu", "Cu", "Cu", "Cu", "Cu", "Cu", "Cu", "Cu", "Cu", "Cu", "Cu", "Cu", "Cu", "Cu", "Cu", "Cu", "Cu", "Cu", "Cu", "Cu", "Cu", "Cu", "Cu"], "cell": [[10.7304, 0.0, 0.0], [0.0, 10.7304, 0.0], [0.0, 0.0, 10.7304]], "positions": [[0.001142, 0.002503, 0.005775], [0.001142, 1.850708, 1.85398], [1.849347, 0.002503, 1.85398], [1.849347, 1.850708, 0.005775], [0.001142, 0.002503, 3.599851], [0.001142, 1.795617, 5.370975], [1.794256, 0.002503, 5.370975], [1.795595, 1.796956, 3.592536], [0.001142, 0.002503, 7.142099], [0.001142, 1.850708, 8.88797], [1.849347, 0.002503, 8.88797], [1.795595, 1.796956, 7.149415], [0.001142, 3.596579, 0.005775], [0.001142, 5.367703, 1.798889], [1.795595, 3.589264, 1.800229], [1.794256, 5.367703, 0.005775], [0.001142, 3.598153, 3.601425], [0.001142, 5.367703, 5.370975], [1.795627, 3.583176, 5.370975], [1.795627, 5.367703, 3.586448], [0.001142, 3.598153, 7.140525], [0.001142, 5.367703, 8.943061], [1.795595, 3.589264, 8.941722], [1.795627, 5.367703, 7.155502], [0.001142, 7.138827, 0.005775], [0.001142, 8.884698, 1.85398], [1.795595, 7.146142, 1.800229], [1.849347, 8.884698, 0.005775], [0.001142, 7.137253, 3.601425], [0.001142, 8.939789, 5.370975], [1.795627, 7.15223, 5.370975], [1.795595, 8.93845, 3.592536], [0.001142, 7.137253, 7.140525], [0.001142, 8.884698, 8.88797], [1.795595, 7.146142, 8.941722], [1.795595, 8.93845, 7.149415], [3.595218, 0.002503, 0.005775], [3.587902, 1.796956, 1.800229], [5.366342, 0.002503, 1.798889], [5.366342, 1.795617, 0.005775], [3.596792, 0.002503, 3.601425], [3.581815, 1.796988, 5.370975], [5.366342, 0.002503, 5.370975], [5.366342, 1.796988, 3.586448], [3.596792, 0.002503, 7.140525], [3.587902, 1.796956, 8.941722], [5.366342, 0.002503, 8.943061], [5.366342, 1.796988, 7.155502], [3.596792, 3.598153, 0.005775], [3.581815, 5.367703, 1.80026], [5.366342, 3.583176, 1.80026], [5.366342, 5.367703, 0.005775], [3.582208, 3.583569, 3.586841], [3.581576, 5.367703, 5.370975], [5.366342, 3.582937, 5.370975], [5.366342, 5.367703, 3.586209], [3.582208, 3.583569, 7.155109], [3.581815, 5.367703, 8.94169], [5.366342, 3.583176, 8.94169], [5.366342, 5.367703, 7.155741], [3.596792, 7.137253, 0.005775], [3.587902, 8.93845, 1.800229], [5.366342, 7.15223, 1.80026], [5.366342, 8.939789, 0.005775], [3.582208, 7.151837, 3.586841], [3.581815, 8.938418, 5.370975], [5.366342, 7.152469, 5.370975], [5.366342, 8.938418, 3.586448], [3.582208, 7.151837, 7.155109], [3.587902, 8.93845, 8.941722], [5.366342, 7.15223, 8.94169], [5.366342, 8.938418, 7.155502], [7.137466, 0.002503, 0.005775], [7.144781, 1.796956, 1.800229], [8.883337, 0.002503, 1.85398], [8.883337, 1.850708, 0.005775], [7.135892, 0.002503, 3.601425], [7.150868, 1.796988, 5.370975], [8.938428, 0.002503, 5.370975], [8.937088, 1.796956, 3.592536], [7.135892, 0.002503, 7.140525], [7.144781, 1.796956, 8.941722], [8.883337, 0.002503, 8.88797], [8.937088, 1.796956, 7.149415], [7.135892, 3.598153, 0.005775], [7.150868, 5.367703, 1.80026], [8.937088, 3.589264, 1.800229], [8.938428, 5.367703, 0.005775], [7.150476, 3.583569, 3.586841], [7.151108, 5.367703, 5.370975], [8.937057, 3.583176, 5.370975], [8.937057, 5.367703, 3.586448], [7.150476, 3.583569, 7.155109], [7.150868, 5.367703, 8.94169], [8.937088, 3.589264, 8.941722], [8.937057, 5.367703, 7.155502], [7.135892, 7.137253, 0.005775], [7.144781, 8.93845, 1.800229], [8.937088, 7.146142, 1.800229], [8.883337, 8.884698, 0.005775], [7.150476, 7.151837, 3.586841], [7.150868, 8.938418, 5.370975], [8.937057, 7.15223, 5.370975], [8.937088, 8.93845, 3.592536], [7.150476, 7.151837, 7.155109], [7.144781, 8.93845, 8.941722], [8.937088, 7.146142, 8.941722], [8.937088, 8.93845, 7.149415]]}}, {"cell": "clean Σ5(210) tilt boundary", "dft_version": "0.2.0", "k_mesh": [5, 4, 2], "energy_eV": -583541.2245810655, "stress_GPa": [[1.6863, 0.0022, -0.0422], [0.0022, 2.2322, -0.0148], [-0.0422, -0.0148, 0.4077]], "total_site_moment_bohr_magnetons": 0.0, "start_made_by": "relaxation in the learned potential PET-OMat", "start_angstrom": {"symbols": ["Cu", "Cu", "Cu", "Cu", "Cu", "Cu", "Cu", "Cu", "Cu", "Cu", "Cu", "Cu", "Cu", "Cu", "Cu", "Cu", "Cu", "Cu", "Cu", "Cu", "Cu", "Cu", "Cu", "Cu", "Cu", "Cu", "Cu", "Cu", "Cu", "Cu", "Cu", "Cu", "Cu", "Cu", "Cu", "Cu", "Cu", "Cu", "Cu", "Cu", "Cu", "Cu", "Cu", "Cu", "Cu", "Cu", "Cu", "Cu", "Cu", "Cu", "Cu", "Cu", "Cu", "Cu", "Cu", "Cu", "Cu", "Cu", "Cu", "Cu", "Cu", "Cu", "Cu", "Cu", "Cu", "Cu", "Cu", "Cu", "Cu", "Cu", "Cu", "Cu", "Cu", "Cu", "Cu", "Cu", "Cu", "Cu", "Cu", "Cu", "Cu", "Cu", "Cu", "Cu", "Cu", "Cu", "Cu", "Cu"], "cell": [[7.1536, 0.0, 0.0], [0.0, 7.997968, -0.0], [1.758593, 0.866447, 18.300013]], "positions": [[3.562939, 0.94351, 14.136372], [5.345896, 2.512504, 15.267033], [3.558247, 4.099285, 15.811182], [3.557075, 1.659672, 16.693875], [5.344671, 3.305756, 17.542357], [7.162472, 0.019972, 0.011272], [1.796867, 1.599619, 0.7802], [3.584463, 3.245703, 1.628682], [3.583291, 0.806091, 2.511375], [1.795642, 2.392871, 3.055524], [1.790199, 7.960849, 4.186185], [5.35631, 2.478692, 12.999108], [3.5673, 4.066663, 12.468196], [3.568505, 1.630725, 11.571535], [5.35801, 3.269943, 10.727348], [1.781552, 0.850951, 9.980081], [3.570769, 2.452688, 9.161279], [5.359986, 4.054424, 8.342476], [1.783528, 1.635432, 7.595209], [3.573033, 3.27465, 6.751022], [3.574239, 0.838712, 5.854361], [1.785228, 2.426683, 5.32345], [5.351339, 4.942494, 14.136372], [7.134296, 6.511488, 15.267033], [5.346647, 8.098268, 15.811182], [5.345475, 5.658656, 16.693875], [7.133071, 7.30474, 17.542357], [1.797272, 4.018956, 0.011272], [3.585267, 5.598603, 0.7802], [5.372863, 7.244687, 1.628682], [5.371691, 4.805074, 2.511375], [3.584042, 6.391855, 3.055524], [3.578599, 3.961865, 4.186185], [7.14471, 6.477676, 12.999108], [5.3557, 8.065647, 12.468196], [5.356905, 5.629709, 11.571535], [7.14641, 7.268927, 10.727348], [3.569952, 4.849935, 9.980081], [5.359169, 6.451671, 9.161279], [7.148386, 8.053408, 8.342476], [3.571928, 5.634416, 7.595209], [5.361433, 7.273634, 6.751022], [5.362639, 4.837696, 5.854361], [3.573628, 6.425667, 5.32345], [7.139739, 0.94351, 14.136372], [1.769096, 2.512504, 15.267033], [7.135047, 4.099285, 15.811182], [7.133875, 1.659672, 16.693875], [1.767871, 3.305756, 17.542357], [3.585672, 0.019972, 0.011272], [5.373667, 1.599619, 0.7802], [7.161263, 3.245703, 1.628682], [7.160091, 0.806091, 2.511375], [5.372442, 2.392871, 3.055524], [5.366999, 7.960849, 4.186185], [1.77951, 2.478692, 12.999108], [7.1441, 4.066663, 12.468196], [7.145305, 1.630725, 11.571535], [1.78121, 3.269943, 10.727348], [5.358352, 0.850951, 9.980081], [7.147569, 2.452688, 9.161279], [1.783186, 4.054424, 8.342476], [5.360328, 1.635432, 7.595209], [7.149833, 3.27465, 6.751022], [7.151039, 0.838712, 5.854361], [5.362028, 2.426683, 5.32345], [1.774539, 4.942494, 14.136372], [3.557496, 6.511488, 15.267033], [1.769847, 8.098268, 15.811182], [1.768675, 5.658656, 16.693875], [3.556271, 7.30474, 17.542357], [5.374072, 4.018956, 0.011272], [7.162067, 5.598603, 0.7802], [1.796063, 7.244687, 1.628682], [1.794891, 4.805074, 2.511375], [7.160842, 6.391855, 3.055524], [7.155399, 3.961865, 4.186185], [3.56791, 6.477676, 12.999108], [1.7789, 8.065647, 12.468196], [1.780105, 5.629709, 11.571535], [3.56961, 7.268927, 10.727348], [7.146752, 4.849935, 9.980081], [1.782369, 6.451671, 9.161279], [3.571586, 8.053408, 8.342476], [7.148728, 5.634416, 7.595209], [1.784633, 7.273634, 6.751022], [1.785839, 4.837696, 5.854361], [7.150428, 6.425667, 5.32345]]}, "relaxed_by_dft_angstrom": {"symbols": ["Cu", "Cu", "Cu", "Cu", "Cu", "Cu", "Cu", "Cu", "Cu", "Cu", "Cu", "Cu", "Cu", "Cu", "Cu", "Cu", "Cu", "Cu", "Cu", "Cu", "Cu", "Cu", "Cu", "Cu", "Cu", "Cu", "Cu", "Cu", "Cu", "Cu", "Cu", "Cu", "Cu", "Cu", "Cu", "Cu", "Cu", "Cu", "Cu", "Cu", "Cu", "Cu", "Cu", "Cu", "Cu", "Cu", "Cu", "Cu", "Cu", "Cu", "Cu", "Cu", "Cu", "Cu", "Cu", "Cu", "Cu", "Cu", "Cu", "Cu", "Cu", "Cu", "Cu", "Cu", "Cu", "Cu", "Cu", "Cu", "Cu", "Cu", "Cu", "Cu", "Cu", "Cu", "Cu", "Cu", "Cu", "Cu", "Cu", "Cu", "Cu", "Cu", "Cu", "Cu", "Cu", "Cu", "Cu", "Cu"], "cell": [[7.1536, 0.0, 0.0], [0.0, 7.997968, 0.0], [1.758593, 0.866447, 18.300013]], "positions": [[3.562939, 0.94351, 14.136372], [5.345896, 2.512504, 15.267033], [3.558247, 4.099284, 15.811182], [3.557075, 1.659672, 16.693875], [5.344671, 3.305756, 17.542357], [7.162473, 0.019972, 0.011272], [1.796867, 1.599619, 0.7802], [3.584463, 3.245703, 1.628682], [3.583291, 0.806091, 2.511375], [1.795642, 2.392871, 3.055524], [1.790199, 7.960849, 4.186185], [5.35631, 2.478692, 12.999108], [3.5673, 4.066663, 12.468196], [3.568505, 1.630725, 11.571535], [5.35801, 3.269943, 10.727348], [1.781552, 0.850951, 9.980081], [3.570769, 2.452687, 9.161279], [5.359986, 4.054424, 8.342476], [1.783528, 1.635432, 7.595209], [3.573033, 3.27465, 6.751022], [3.574239, 0.838712, 5.854361], [1.785228, 2.426683, 5.32345], [5.351339, 4.942494, 14.136372], [7.134296, 6.511488, 15.267033], [5.346647, 8.098268, 15.811182], [5.345475, 5.658656, 16.693875], [7.133071, 7.30474, 17.542357], [1.797273, 4.018956, 0.011272], [3.585267, 5.598603, 0.7802], [5.372863, 7.244687, 1.628682], [5.371691, 4.805075, 2.511375], [3.584042, 6.391855, 3.055524], [3.578599, 3.961865, 4.186185], [7.14471, 6.477676, 12.999108], [5.3557, 8.065647, 12.468196], [5.356905, 5.629709, 11.571535], [7.14641, 7.268927, 10.727348], [3.569952, 4.849935, 9.980081], [5.359169, 6.451672, 9.161279], [7.148386, 8.053408, 8.342476], [3.571928, 5.634416, 7.595209], [5.361433, 7.273634, 6.751022], [5.362639, 4.837696, 5.854361], [3.573628, 6.425667, 5.32345], [7.139739, 0.94351, 14.136372], [1.769096, 2.512504, 15.267033], [7.135047, 4.099284, 15.811182], [7.133875, 1.659672, 16.693875], [1.767871, 3.305756, 17.542357], [3.585673, 0.019972, 0.011272], [5.373667, 1.599619, 0.7802], [7.161263, 3.245703, 1.628682], [7.160091, 0.806091, 2.511375], [5.372442, 2.392871, 3.055524], [5.366999, 7.960849, 4.186185], [1.77951, 2.478692, 12.999108], [7.1441, 4.066663, 12.468196], [7.145305, 1.630725, 11.571535], [1.78121, 3.269943, 10.727348], [5.358352, 0.850951, 9.980081], [7.147569, 2.452687, 9.161279], [1.783186, 4.054424, 8.342476], [5.360328, 1.635432, 7.595209], [7.149833, 3.27465, 6.751022], [7.151039, 0.838712, 5.854361], [5.362028, 2.426683, 5.32345], [1.774539, 4.942494, 14.136372], [3.557496, 6.511488, 15.267033], [1.769847, 8.098268, 15.811182], [1.768675, 5.658656, 16.693875], [3.556271, 7.30474, 17.542357], [5.374073, 4.018956, 0.011272], [7.162067, 5.598603, 0.7802], [1.796063, 7.244687, 1.628682], [1.794891, 4.805075, 2.511375], [7.160842, 6.391855, 3.055524], [7.155399, 3.961865, 4.186185], [3.56791, 6.477676, 12.999108], [1.7789, 8.065647, 12.468196], [1.780105, 5.629709, 11.571535], [3.56961, 7.268927, 10.727348], [7.146752, 4.849935, 9.980081], [1.782369, 6.451672, 9.161279], [3.571586, 8.053408, 8.342476], [7.148728, 5.634416, 7.595209], [1.784633, 7.273634, 6.751022], [1.785839, 4.837696, 5.854361], [7.150428, 6.425667, 5.32345]]}}, {"cell": "Σ5(210) tilt boundary with one Cl", "site": "in place of one Cu, with the grains slid, 10 neighbours at 2.21–3.03 Å and the next at 3.33", "energy_from_the_grain_eV": -1.339, "k_mesh": [5, 4, 2], "energy_eV": -577993.1626621716, "stress_GPa": [[0.6797, 0.0013, -0.0563], [0.0013, 0.75, 0.1986], [-0.0563, 0.1986, -1.047]], "total_site_moment_bohr_magnetons": 0.0, "start_made_by": "relaxation in the learned potential PET-OMat", "start_angstrom": {"symbols": ["Cu", "Cu", "Cu", "Cu", "Cu", "Cu", "Cu", "Cu", "Cu", "Cu", "Cu", "Cu", "Cu", "Cu", "Cu", "Cu", "Cu", "Cu", "Cu", "Cu", "Cu", "Cu", "Cu", "Cu", "Cu", "Cu", "Cu", "Cu", "Cu", "Cu", "Cu", "Cu", "Cu", "Cu", "Cu", "Cu", "Cu", "Cu", "Cu", "Cu", "Cu", "Cu", "Cu", "Cu", "Cu", "Cu", "Cu", "Cu", "Cu", "Cu", "Cu", "Cu", "Cu", "Cu", "Cu", "Cu", "Cu", "Cu", "Cl", "Cu", "Cu", "Cu", "Cu", "Cu", "Cu", "Cu", "Cu", "Cu", "Cu", "Cu", "Cu", "Cu", "Cu", "Cu", "Cu", "Cu", "Cu", "Cu", "Cu", "Cu", "Cu", "Cu", "Cu", "Cu", "Cu", "Cu", "Cu", "Cu"], "cell": [[7.1536, 0.0, 0.0], [0.0, 7.997968, 0.0], [1.758593, 0.866447, 18.300013]], "positions": [[3.550038, 1.658894, 14.226967], [5.347315, 3.296596, 15.07749], [3.552911, 4.882874, 15.841482], [3.549062, 2.472941, 16.607723], [5.345102, 4.121936, 17.448246], [7.163166, 0.823745, 0.033059], [1.797024, 2.413477, 0.574194], [3.583658, 4.019546, 1.68991], [3.578322, 0.948958, 3.340266], [1.791631, 2.538299, 2.833523], [1.790052, 7.384894, 4.247242], [5.348766, 2.524319, 12.801945], [3.545316, 4.106557, 13.34587], [3.733363, 0.849694, 11.713939], [5.361537, 2.573151, 10.518685], [1.784325, 0.151733, 10.011696], [3.576714, 1.728428, 9.051423], [5.36343, 3.372213, 8.225958], [1.786257, 0.954809, 7.473258], [3.577103, 2.566288, 6.653853], [3.575712, 0.165112, 5.828722], [1.788797, 1.742987, 5.091696], [5.348884, 5.637272, 14.254941], [7.146001, 7.301869, 15.088437], [5.34735, 8.897027, 15.872178], [5.346765, 6.469614, 16.610603], [7.1389, 8.126588, 17.458432], [1.797308, 4.822657, 0.028241], [3.587589, 6.412411, 0.570835], [5.371985, 8.020023, 1.695255], [5.368569, 4.948259, 3.332153], [3.579044, 6.536816, 2.829328], [3.580605, 3.386335, 4.248014], [7.075143, 6.509087, 12.80366], [5.349576, 8.099083, 13.475769], [5.355424, 4.953642, 11.663971], [7.108186, 6.610285, 10.511858], [3.631688, 4.238929, 9.906058], [5.362137, 5.758827, 9.033613], [7.158017, 7.386687, 8.219861], [3.573748, 4.970673, 7.458794], [5.36398, 6.570833, 6.646074], [5.364898, 4.167205, 5.834285], [3.580615, 5.743745, 5.085386], [7.147117, 1.65895, 14.227487], [1.771309, 3.30033, 15.038701], [7.141996, 4.88231, 15.841775], [7.144572, 2.472785, 16.606562], [1.770191, 4.117961, 17.44041], [3.586143, 0.828153, 0.037253], [5.376945, 2.414608, 0.570591], [7.158192, 4.013963, 1.68884], [7.156073, 0.951844, 3.341229], [5.365036, 2.5352, 2.830038], [5.365415, 7.385878, 4.246303], [1.771759, 2.444914, 12.779337], [7.153619, 4.105667, 13.346049], [6.9746, 0.851205, 11.717749], [1.78552, 2.810456, 10.602055], [5.35995, 0.193685, 9.885107], [7.147382, 1.728272, 9.052468], [1.785955, 3.400823, 8.158165], [5.363739, 0.965581, 7.452078], [7.151122, 2.565912, 6.653306], [7.153947, 0.165015, 5.827531], [5.365021, 1.746389, 5.089628], [1.771972, 5.667504, 14.219845], [3.54932, 7.302272, 15.088467], [1.770752, 8.883037, 15.836998], [1.770124, 6.466954, 16.609088], [3.553277, 8.125975, 17.458772], [5.37538, 4.822478, 0.025628], [7.163255, 6.406079, 0.575821], [1.792987, 8.017961, 1.695856], [1.789341, 4.949759, 3.331279], [7.154816, 6.539442, 2.832852], [7.151566, 3.385294, 4.246674], [3.624565, 6.509729, 12.803889], [1.772736, 8.053135, 13.303558], [1.777046, 5.291912, 11.680443], [3.613121, 6.607466, 10.512019], [7.09039, 4.24005, 9.909641], [1.784626, 5.786991, 9.055701], [3.567288, 7.386378, 8.220389], [7.152858, 4.970405, 7.460127], [1.787364, 6.563324, 6.640328], [1.787939, 4.168756, 5.810185], [7.149946, 5.743212, 5.086906]]}, "relaxed_by_dft_angstrom": {"symbols": ["Cu", "Cu", "Cu", "Cu", "Cu", "Cu", "Cu", "Cu", "Cu", "Cu", "Cu", "Cu", "Cu", "Cu", "Cu", "Cu", "Cu", "Cu", "Cu", "Cu", "Cu", "Cu", "Cu", "Cu", "Cu", "Cu", "Cu", "Cu", "Cu", "Cu", "Cu", "Cu", "Cu", "Cu", "Cu", "Cu", "Cu", "Cu", "Cu", "Cu", "Cu", "Cu", "Cu", "Cu", "Cu", "Cu", "Cu", "Cu", "Cu", "Cu", "Cu", "Cu", "Cu", "Cu", "Cu", "Cu", "Cu", "Cu", "Cl", "Cu", "Cu", "Cu", "Cu", "Cu", "Cu", "Cu", "Cu", "Cu", "Cu", "Cu", "Cu", "Cu", "Cu", "Cu", "Cu", "Cu", "Cu", "Cu", "Cu", "Cu", "Cu", "Cu", "Cu", "Cu", "Cu", "Cu", "Cu", "Cu"], "cell": [[7.1536, 0.0, 0.0], [0.0, 7.997968, 0.0], [1.758593, 0.866447, 18.300013]], "positions": [[3.555863, 1.656439, 14.232477], [5.34778, 3.295576, 15.079857], [3.553432, 4.885046, 15.846768], [3.550468, 2.478481, 16.611815], [5.344172, 4.127626, 17.452219], [7.163746, 0.836441, 0.020053], [1.798309, 2.425216, 0.577377], [3.579318, 4.028766, 1.691651], [3.578729, 0.953243, 3.345448], [1.789, 2.540203, 2.832876], [1.789676, 7.386623, 4.24186], [5.350489, 2.521133, 12.800711], [3.547218, 4.101042, 13.374648], [3.746294, 0.827364, 11.720992], [5.36093, 2.560357, 10.516386], [1.783685, 0.134518, 9.979875], [3.571868, 1.723594, 9.047571], [5.363262, 3.362378, 8.222223], [1.786038, 0.947936, 7.463124], [3.57718, 2.562972, 6.646602], [3.577379, 0.163531, 5.820442], [1.788893, 1.740915, 5.086454], [5.350072, 5.636336, 14.260667], [7.145939, 7.301095, 15.093438], [5.346106, 8.899587, 15.879171], [5.34702, 6.473167, 16.614065], [7.138529, 8.132519, 17.460665], [1.797407, 4.833601, 0.020166], [3.588138, 6.424613, 0.56956], [5.375226, 8.031942, 1.693677], [5.366348, 4.951683, 3.339353], [3.574635, 6.541754, 2.823617], [3.582927, 3.385211, 4.242178], [7.072726, 6.500098, 12.805944], [5.350668, 8.093155, 13.489937], [5.354679, 4.941892, 11.665139], [7.110565, 6.603591, 10.512722], [3.642144, 4.235027, 9.884114], [5.361542, 5.763457, 9.030139], [7.158091, 7.381643, 8.216353], [3.572912, 4.967204, 7.451526], [5.363262, 6.569307, 6.641214], [5.364722, 4.165118, 5.827171], [3.584137, 5.746413, 5.079847], [7.143216, 1.655193, 14.232587], [1.771745, 3.300503, 15.049113], [7.142087, 4.883333, 15.849253], [7.143406, 2.47716, 16.608952], [1.771261, 4.124554, 17.448139], [3.585722, 0.838316, 0.03069], [5.375586, 2.426493, 0.570884], [7.161426, 4.023478, 1.69056], [7.155432, 0.953405, 3.353328], [5.367212, 2.537293, 2.825435], [5.365437, 7.384543, 4.234358], [1.772586, 2.423507, 12.800746], [7.153297, 4.101032, 13.373117], [6.962841, 0.828445, 11.723341], [1.785795, 2.849661, 10.629605], [5.359566, 0.191975, 9.879543], [7.151956, 1.72336, 9.049442], [1.785173, 3.390801, 8.140312], [5.363317, 0.961492, 7.448209], [7.150332, 2.561576, 6.647568], [7.151958, 0.16262, 5.822109], [5.364478, 1.74448, 5.083809], [1.771872, 5.667885, 14.228333], [3.550639, 7.301397, 15.093139], [1.772391, 8.884116, 15.841554], [1.770079, 6.471147, 16.612636], [3.553448, 8.131019, 17.462838], [5.375205, 4.832754, 0.020071], [7.162524, 6.419567, 0.574817], [1.788917, 8.033239, 1.695222], [1.790555, 4.950796, 3.348611], [7.158889, 6.540536, 2.828032], [7.14886, 3.384737, 4.243884], [3.629008, 6.500192, 12.805501], [1.77363, 8.042087, 13.32197], [1.777624, 5.30922, 11.69263], [3.609257, 6.601565, 10.511444], [7.079186, 4.236246, 9.889733], [1.784421, 5.779881, 9.046836], [3.566728, 7.381553, 8.215061], [7.152608, 4.967115, 7.453176], [1.787572, 6.561541, 6.632171], [1.78769, 4.169486, 5.798887], [7.145829, 5.74622, 5.082286]]}}, {"cell": "Σ5(210) tilt boundary with one Cl", "site": "interstitial, 5 neighbours at 2.30–2.53 Å and the next at 2.95", "energy_from_the_grain_eV": -1.018, "k_mesh": [5, 4, 2], "energy_eV": -584623.8786037988, "stress_GPa": [[-1.0805, -0.1742, -0.0535], [-0.1742, -1.0285, 0.0397], [-0.0535, 0.0397, -3.2303]], "total_site_moment_bohr_magnetons": 0.0, "start_made_by": "relaxation in the learned potential PET-OMat", "start_angstrom": {"symbols": ["Cu", "Cu", "Cu", "Cu", "Cu", "Cu", "Cu", "Cu", "Cu", "Cu", "Cu", "Cu", "Cu", "Cu", "Cu", "Cu", "Cu", "Cu", "Cu", "Cu", "Cu", "Cu", "Cu", "Cu", "Cu", "Cu", "Cu", "Cu", "Cu", "Cu", "Cu", "Cu", "Cu", "Cu", "Cu", "Cu", "Cu", "Cu", "Cu", "Cu", "Cu", "Cu", "Cu", "Cu", "Cu", "Cu", "Cu", "Cu", "Cu", "Cu", "Cu", "Cu", "Cu", "Cu", "Cu", "Cu", "Cu", "Cu", "Cu", "Cu", "Cu", "Cu", "Cu", "Cu", "Cu", "Cu", "Cu", "Cu", "Cu", "Cu", "Cu", "Cu", "Cu", "Cu", "Cu", "Cu", "Cu", "Cu", "Cu", "Cu", "Cu", "Cu", "Cu", "Cu", "Cu", "Cu", "Cu", "Cu", "Cl"], "cell": [[7.1536, 0.0, 0.0], [0.0, 7.997968, 0.0], [1.758593, 0.866447, 18.300013]], "positions": [[3.605015, 0.793341, 14.120341], [5.109283, 2.473554, 15.308393], [3.564031, 4.167177, 15.969694], [3.558823, 1.593483, 16.859369], [5.3197, 3.265829, 17.610227], [7.135166, -0.008715, 0.082708], [1.793099, 1.574142, 0.854121], [3.583147, 3.233762, 1.672328], [3.581343, 0.80113, 2.547868], [1.792803, 2.391099, 3.079011], [1.789445, 7.961418, 4.182211], [5.136461, 2.452926, 12.933252], [3.571517, 4.137892, 12.296099], [3.566421, 1.586704, 11.389489], [5.334959, 3.241725, 10.635678], [1.749444, 0.833514, 9.892057], [3.566084, 2.447096, 9.062966], [5.358311, 4.059039, 8.272463], [1.770261, 1.638381, 7.550436], [3.569815, 3.297809, 6.707444], [3.569029, 0.86415, 5.814238], [1.782015, 2.452093, 5.321241], [5.335855, 4.781001, 14.1271], [7.090613, 6.299169, 15.314719], [5.29704, 8.060567, 15.963671], [5.332212, 5.640873, 16.790421], [7.125573, 7.282385, 17.572769], [1.790955, 3.992802, 0.103797], [3.585231, 5.577435, 0.834387], [5.369393, 7.229589, 1.670471], [5.367402, 4.803431, 2.558911], [3.576473, 6.389659, 3.06878], [3.576383, 3.960695, 4.18568], [7.099884, 6.275976, 12.932202], [5.302207, 8.037593, 12.289845], [5.339762, 5.621433, 11.454129], [7.137889, 7.253417, 10.67536], [3.561627, 4.83247, 9.875578], [5.35496, 6.449594, 9.081983], [7.14323, 8.049902, 8.275244], [3.564199, 5.642038, 7.543289], [5.355214, 7.293341, 6.710984], [5.359041, 4.864754, 5.80196], [3.568245, 6.452493, 5.312666], [7.136233, 2.700491, 14.141547], [2.01916, 2.498835, 15.310967], [7.127172, 4.052209, 16.041361], [7.124878, 1.685704, 16.720422], [1.783918, 3.266697, 17.607808], [3.606597, -0.011204, 0.081736], [5.370801, 1.584305, 0.817601], [7.156567, 3.232782, 1.673006], [7.154748, 0.800407, 2.551768], [5.36847, 2.383923, 3.067597], [5.35961, 7.958099, 4.186855], [2.0009, 2.481869, 12.930971], [7.13615, 4.027408, 12.22008], [7.134871, 1.666512, 11.516855], [1.791415, 3.242219, 10.635838], [5.381029, 0.831875, 9.893922], [7.142098, 2.456641, 9.094767], [1.775321, 4.057007, 8.270204], [5.363254, 1.639556, 7.548489], [7.142844, 3.293263, 6.709055], [7.146419, 0.863895, 5.798184], [5.355041, 2.449524, 5.313037], [1.784789, 4.792993, 14.127546], [3.575293, 6.468361, 15.265564], [1.832985, 8.061969, 15.99172], [1.771758, 5.641399, 16.762509], [3.550064, 7.239755, 17.607527], [5.3729, 4.00202, 0.094642], [7.148339, 5.576392, 0.825952], [1.792937, 7.230416, 1.657194], [1.789686, 4.800319, 2.559883], [7.161536, 6.388222, 3.064011], [7.148175, 3.956837, 4.186127], [3.582737, 6.444479, 12.981698], [1.844982, 8.037473, 12.262653], [1.783189, 5.621362, 11.481352], [3.560772, 7.219544, 10.64092], [7.144841, 4.848403, 9.881257], [1.770451, 6.447869, 9.087811], [3.566523, 8.057708, 8.286043], [7.143557, 5.642392, 7.539391], [1.780583, 7.293321, 6.711821], [1.778701, 4.864188, 5.798655], [7.145633, 6.454513, 5.307961], [7.435656, 8.217793, 14.109834]]}, "relaxed_by_dft_angstrom": {"symbols": ["Cu", "Cu", "Cu", "Cu", "Cu", "Cu", "Cu", "Cu", "Cu", "Cu", "Cu", "Cu", "Cu", "Cu", "Cu", "Cu", "Cu", "Cu", "Cu", "Cu", "Cu", "Cu", "Cu", "Cu", "Cu", "Cu", "Cu", "Cu", "Cu", "Cu", "Cu", "Cu", "Cu", "Cu", "Cu", "Cu", "Cu", "Cu", "Cu", "Cu", "Cu", "Cu", "Cu", "Cu", "Cu", "Cu", "Cu", "Cu", "Cu", "Cu", "Cu", "Cu", "Cu", "Cu", "Cu", "Cu", "Cu", "Cu", "Cu", "Cu", "Cu", "Cu", "Cu", "Cu", "Cu", "Cu", "Cu", "Cu", "Cu", "Cu", "Cu", "Cu", "Cu", "Cu", "Cu", "Cu", "Cu", "Cu", "Cu", "Cu", "Cu", "Cu", "Cu", "Cu", "Cu", "Cu", "Cu", "Cu", "Cl"], "cell": [[7.1536, 0.0, 0.0], [0.0, 7.997968, 0.0], [1.758593, 0.866447, 18.300013]], "positions": [[3.635786, 0.787637, 14.120582], [5.111586, 2.462615, 15.312499], [3.567836, 4.157157, 15.979913], [3.558619, 1.59427, 16.863846], [5.318587, 3.265594, 17.615287], [7.129801, -0.006942, 0.093097], [1.789055, 1.578211, 0.856299], [3.582499, 3.239543, 1.677346], [3.577985, 0.8135, 2.546872], [1.788157, 2.405369, 3.07691], [1.783942, 7.973639, 4.184175], [5.138091, 2.445338, 12.926142], [3.577371, 4.132567, 12.286007], [3.566462, 1.585544, 11.384903], [5.333759, 3.24117, 10.628951], [1.745575, 0.834733, 9.881278], [3.563968, 2.445695, 9.05913], [5.35734, 4.060087, 8.267671], [1.768752, 1.641666, 7.542696], [3.566566, 3.299994, 6.705302], [3.56531, 0.86715, 5.821752], [1.780412, 2.454108, 5.314424], [5.335749, 4.77032, 14.127315], [7.071992, 6.291161, 15.317686], [5.283897, 8.053951, 15.989941], [5.333746, 5.634034, 16.798318], [7.119171, 7.281427, 17.578537], [1.786001, 3.991437, 0.106727], [3.582093, 5.57838, 0.840828], [5.365785, 7.233633, 1.678214], [5.363493, 4.815709, 2.551893], [3.570541, 6.401769, 3.071595], [3.569666, 3.974388, 4.185182], [7.082652, 6.275905, 12.929486], [5.297093, 8.03505, 12.269542], [5.343657, 5.616126, 11.446968], [7.134225, 7.254379, 10.667779], [3.558448, 4.830136, 9.872827], [5.355029, 6.44726, 9.07593], [7.141847, 8.050235, 8.264904], [3.559934, 5.646121, 7.541063], [5.351721, 7.294769, 6.706191], [5.354504, 4.868593, 5.811468], [3.565792, 6.455238, 5.310063], [7.134287, 2.675231, 14.139055], [2.018711, 2.502161, 15.318683], [7.125585, 4.040738, 16.032615], [7.116173, 1.68464, 16.732878], [1.780097, 3.263782, 17.613151], [3.605349, -0.008678, 0.097672], [5.368322, 1.592579, 0.825065], [7.152198, 3.239147, 1.677019], [7.149618, 0.811751, 2.545659], [5.365942, 2.397366, 3.071968], [5.35597, 7.969574, 4.187367], [2.005431, 2.488303, 12.924552], [7.134407, 4.020511, 12.229133], [7.130502, 1.666456, 11.508017], [1.790311, 3.241289, 10.631827], [5.382026, 0.831865, 9.883852], [7.141168, 2.46037, 9.088519], [1.773392, 4.058018, 8.266225], [5.360147, 1.642722, 7.544963], [7.141007, 3.295653, 6.702677], [7.142282, 0.867532, 5.806391], [5.349274, 2.451845, 5.311584], [1.792623, 4.76899, 14.122661], [3.5857, 6.454505, 15.268116], [1.844098, 8.054167, 16.025467], [1.768632, 5.633849, 16.754707], [3.548252, 7.234038, 17.618338], [5.374163, 4.002883, 0.092207], [7.14149, 5.579541, 0.825983], [1.788671, 7.235942, 1.661649], [1.783211, 4.813162, 2.551787], [7.158718, 6.400823, 3.06547], [7.141974, 3.967395, 4.184532], [3.598492, 6.436131, 12.979108], [1.85537, 8.03382, 12.23461], [1.781716, 5.616801, 11.490583], [3.561663, 7.212556, 10.630808], [7.148483, 4.847697, 9.883381], [1.765755, 6.446506, 9.08698], [3.564029, 8.058421, 8.281632], [7.141313, 5.645589, 7.538338], [1.778388, 7.294196, 6.706229], [1.774741, 4.866882, 5.81146], [7.142277, 6.456395, 5.30481], [7.586694, 8.186102, 14.124451]]}}, {"cell": "Σ5(210) tilt boundary with one Cl", "site": "in place of one Cu, 0.5 Å from site 3, 12 neighbours at 2.39–3.03 Å and the next at 3.57", "energy_from_the_grain_eV": -1.013, "k_mesh": [5, 4, 2], "energy_eV": -577992.814219347, "stress_GPa": [[0.341, -0.0185, -0.0374], [-0.0185, 0.6686, 0.0529], [-0.0374, 0.0529, -1.4258]], "total_site_moment_bohr_magnetons": 0.0, "start_made_by": "relaxation in the learned potential PET-OMat", "start_angstrom": {"symbols": ["Cu", "Cu", "Cu", "Cu", "Cu", "Cu", "Cu", "Cu", "Cu", "Cu", "Cu", "Cu", "Cu", "Cu", "Cu", "Cu", "Cu", "Cu", "Cu", "Cu", "Cu", "Cu", "Cu", "Cu", "Cu", "Cu", "Cu", "Cu", "Cu", "Cu", "Cu", "Cu", "Cu", "Cu", "Cu", "Cu", "Cu", "Cu", "Cu", "Cu", "Cu", "Cu", "Cu", "Cu", "Cu", "Cu", "Cu", "Cu", "Cu", "Cu", "Cu", "Cu", "Cu", "Cu", "Cu", "Cu", "Cu", "Cu", "Cu", "Cu", "Cu", "Cu", "Cu", "Cu", "Cu", "Cu", "Cu", "Cu", "Cu", "Cu", "Cu", "Cu", "Cu", "Cu", "Cu", "Cu", "Cl", "Cu", "Cu", "Cu", "Cu", "Cu", "Cu", "Cu", "Cu", "Cu", "Cu", "Cu"], "cell": [[7.1536, 0.0, 0.0], [0.0, 7.997968, 0.0], [1.758593, 0.866447, 18.300013]], "positions": [[3.561563, 0.930187, 14.139914], [5.348158, 2.496322, 15.263357], [3.559825, 4.085872, 15.783959], [3.557007, 1.652542, 16.680932], [5.347078, 3.302762, 17.515642], [7.16473, 0.022522, -0.002437], [1.803319, 1.603914, 0.755541], [3.586423, 3.240001, 1.586479], [3.586565, 0.78107, 2.473292], [1.850145, 2.371567, 3.041265], [1.80494, 8.00394, 4.192481], [5.352567, 2.463782, 13.00796], [3.567194, 4.053637, 12.488734], [3.568339, 1.615123, 11.592336], [5.356296, 3.262387, 10.756867], [1.779944, 0.844905, 10.008561], [3.569199, 2.447732, 9.201693], [5.358856, 4.050729, 8.397209], [1.785766, 1.639572, 7.631345], [3.570276, 3.266844, 6.800467], [3.570833, 0.816365, 5.900518], [1.825636, 2.406857, 5.346631], [5.35147, 4.93533, 14.136331], [7.135491, 6.501611, 15.263101], [5.348828, 8.08835, 15.795095], [5.347825, 5.651217, 16.67398], [7.137588, 7.308382, 17.52426], [1.798388, 4.015208, -0.035723], [3.588251, 5.613428, 0.743041], [5.366369, 7.254308, 1.602731], [5.331897, 4.807409, 2.372885], [3.584953, 6.388157, 3.055861], [3.573467, 3.986312, 4.191474], [7.143794, 6.46517, 13.003799], [5.355144, 8.050934, 12.488762], [5.356233, 5.619027, 11.587921], [7.145055, 7.261499, 10.744293], [3.569041, 4.845889, 10.012109], [5.359368, 6.45368, 9.19145], [7.146776, 8.055441, 8.367551], [3.570804, 5.650415, 7.642577], [5.349962, 7.282571, 6.785991], [5.319525, 4.839484, 6.002734], [3.570575, 6.419715, 5.331923], [7.143185, 0.933006, 14.141117], [1.771347, 2.494576, 15.254738], [7.137641, 4.086093, 15.784049], [7.138199, 1.652687, 16.681045], [1.770194, 3.295499, 17.500413], [3.588437, 0.026308, -0.015556], [5.372397, 1.604229, 0.756323], [7.165402, 3.196399, 1.545949], [7.162347, 0.843025, 2.496444], [5.323113, 2.372096, 3.042045], [5.353104, 8.00284, 4.192934], [1.781514, 2.464441, 13.00231], [7.142975, 4.051602, 12.496743], [7.143457, 1.613725, 11.600559], [1.780214, 3.262974, 10.754276], [5.357458, 0.844554, 10.008644], [7.145858, 2.438027, 9.21942], [1.78068, 4.051718, 8.39599], [5.354727, 1.639479, 7.63221], [7.147831, 3.224899, 6.849037], [7.149814, 0.870235, 5.884655], [5.314866, 2.402805, 5.348335], [1.776164, 4.936714, 14.131861], [3.560558, 6.50132, 15.263373], [1.771878, 8.0844, 15.80154], [1.770774, 5.652231, 16.672054], [3.557581, 7.308538, 17.524003], [5.378356, 4.01474, -0.035421], [7.165334, 5.601324, 0.756689], [1.808038, 7.254863, 1.601585], [1.838891, 4.806595, 2.375848], [7.165893, 6.502425, 3.024873], [7.12846, 4.365893, 4.181973], [3.566887, 6.464415, 13.004165], [1.778099, 8.050285, 12.485635], [1.778768, 5.618451, 11.586951], [3.568736, 7.263319, 10.747737], [7.144952, 4.844354, 10.013945], [1.779658, 6.453595, 9.191704], [3.570126, 8.06099, 8.377876], [7.146846, 5.636901, 7.62877], [1.792589, 7.281883, 6.78746], [1.822766, 4.839541, 5.999865], [7.150643, 6.52748, 5.362651]]}, "relaxed_by_dft_angstrom": {"symbols": ["Cu", "Cu", "Cu", "Cu", "Cu", "Cu", "Cu", "Cu", "Cu", "Cu", "Cu", "Cu", "Cu", "Cu", "Cu", "Cu", "Cu", "Cu", "Cu", "Cu", "Cu", "Cu", "Cu", "Cu", "Cu", "Cu", "Cu", "Cu", "Cu", "Cu", "Cu", "Cu", "Cu", "Cu", "Cu", "Cu", "Cu", "Cu", "Cu", "Cu", "Cu", "Cu", "Cu", "Cu", "Cu", "Cu", "Cu", "Cu", "Cu", "Cu", "Cu", "Cu", "Cu", "Cu", "Cu", "Cu", "Cu", "Cu", "Cu", "Cu", "Cu", "Cu", "Cu", "Cu", "Cu", "Cu", "Cu", "Cu", "Cu", "Cu", "Cu", "Cu", "Cu", "Cu", "Cu", "Cu", "Cl", "Cu", "Cu", "Cu", "Cu", "Cu", "Cu", "Cu", "Cu", "Cu", "Cu", "Cu"], "cell": [[7.1536, 0.0, 0.0], [0.0, 7.997968, 0.0], [1.758593, 0.866447, 18.300013]], "positions": [[3.560154, 0.921906, 14.139574], [5.349867, 2.489335, 15.263498], [3.559378, 4.079545, 15.783753], [3.557543, 1.650592, 16.673862], [5.346988, 3.303592, 17.512649], [7.164114, 0.024739, -0.002343], [1.803733, 1.608312, 0.750357], [3.585676, 3.242383, 1.588076], [3.585178, 0.783855, 2.456365], [1.852255, 2.374148, 3.039236], [1.809723, 8.021934, 4.192485], [5.353881, 2.455371, 13.012771], [3.567974, 4.046174, 12.487591], [3.569439, 1.611866, 11.594477], [5.355743, 3.257414, 10.763649], [1.781183, 0.841692, 10.01285], [3.570523, 2.449229, 9.204366], [5.361074, 4.049769, 8.406277], [1.788307, 1.641699, 7.637573], [3.570668, 3.266934, 6.796104], [3.571539, 0.811799, 5.917037], [1.828799, 2.39986, 5.349499], [5.354255, 4.928786, 14.133088], [7.138647, 6.493878, 15.259119], [5.350459, 8.080312, 15.79714], [5.348291, 5.650857, 16.66517], [7.137596, 7.306379, 17.520394], [1.797544, 4.015218, -0.049744], [3.588652, 5.617249, 0.73413], [5.364654, 7.258581, 1.59933], [5.32701, 4.809699, 2.349808], [3.583601, 6.394492, 3.053997], [3.56752, 3.985245, 4.192702], [7.145713, 6.459784, 13.004226], [5.356148, 8.044366, 12.479265], [5.356539, 5.614039, 11.594789], [7.145384, 7.256833, 10.743337], [3.569729, 4.84291, 10.019791], [5.359311, 6.451807, 9.197001], [7.146886, 8.054635, 8.366534], [3.571084, 5.651864, 7.649634], [5.348919, 7.281143, 6.789338], [5.317912, 4.835566, 6.024299], [3.570631, 6.417193, 5.33244], [7.145359, 0.925133, 14.14318], [1.769142, 2.487516, 15.251757], [7.137922, 4.080782, 15.791153], [7.13747, 1.650274, 16.678025], [1.770418, 3.288806, 17.494184], [3.588379, 0.030344, -0.020716], [5.370736, 1.610839, 0.751163], [7.166132, 3.196357, 1.534711], [7.162036, 0.85765, 2.484471], [5.318301, 2.371289, 3.039635], [5.346262, 8.022249, 4.19483], [1.781943, 2.458533, 13.003726], [7.143801, 4.044919, 12.489236], [7.143915, 1.60913, 11.604427], [1.781985, 3.257887, 10.757656], [5.357056, 0.841536, 10.011983], [7.145997, 2.43266, 9.22631], [1.780273, 4.050794, 8.404144], [5.353782, 1.641585, 7.636803], [7.149728, 3.220077, 6.861111], [7.150545, 0.877257, 5.896494], [5.313251, 2.394886, 5.351723], [1.773679, 4.928435, 14.131373], [3.558734, 6.49547, 15.259102], [1.771351, 8.07947, 15.814342], [1.770953, 5.649239, 16.666573], [3.558997, 7.308184, 17.518342], [5.379208, 4.015743, -0.044884], [7.166274, 5.60482, 0.750379], [1.80914, 7.258345, 1.59642], [1.84465, 4.809211, 2.351021], [7.167501, 6.531301, 3.017546], [7.104329, 4.446997, 4.178325], [3.565519, 6.457439, 13.00501], [1.778288, 8.044331, 12.477041], [1.779506, 5.613464, 11.591686], [3.56957, 7.257935, 10.751595], [7.145304, 4.841838, 10.022179], [1.781095, 6.452149, 9.19685], [3.57086, 8.062066, 8.381843], [7.148638, 5.637707, 7.636266], [1.795039, 7.281743, 6.790412], [1.825255, 4.835356, 6.020054], [7.15367, 6.548911, 5.368736]]}}, {"cell": "Σ5(210) tilt boundary with one Cl", "site": "in place of one Cu, 0.7 Å from site 2, 5 neighbours at 2.42–2.47 Å and the next at 2.78", "energy_from_the_grain_eV": -0.915, "k_mesh": [5, 4, 2], "energy_eV": -577992.732691764, "stress_GPa": [[0.4274, 0.0046, -0.05], [0.0046, 1.0299, 0.2215], [-0.05, 0.2215, -1.159]], "total_site_moment_bohr_magnetons": 0.0, "start_made_by": "relaxation in the learned potential PET-OMat", "start_angstrom": {"symbols": ["Cu", "Cu", "Cu", "Cu", "Cu", "Cu", "Cu", "Cu", "Cu", "Cu", "Cu", "Cu", "Cu", "Cu", "Cu", "Cu", "Cu", "Cu", "Cu", "Cu", "Cu", "Cu", "Cu", "Cu", "Cu", "Cu", "Cu", "Cu", "Cu", "Cu", "Cu", "Cu", "Cu", "Cu", "Cu", "Cu", "Cu", "Cu", "Cu", "Cu", "Cu", "Cu", "Cu", "Cu", "Cu", "Cu", "Cu", "Cu", "Cu", "Cu", "Cu", "Cu", "Cl", "Cu", "Cu", "Cu", "Cu", "Cu", "Cu", "Cu", "Cu", "Cu", "Cu", "Cu", "Cu", "Cu", "Cu", "Cu", "Cu", "Cu", "Cu", "Cu", "Cu", "Cu", "Cu", "Cu", "Cu", "Cu", "Cu", "Cu", "Cu", "Cu", "Cu", "Cu", "Cu", "Cu", "Cu", "Cu"], "cell": [[7.1536, 0.0, 0.0], [0.0, 7.997968, 0.0], [1.758593, 0.866447, 18.300013]], "positions": [[3.569369, 0.954096, 14.124715], [5.347355, 2.546299, 15.243718], [3.558813, 4.135166, 15.786583], [3.558712, 1.697591, 16.664753], [5.346407, 3.363391, 17.492708], [7.16361, 0.070242, -0.052077], [1.816136, 1.658004, 0.722776], [3.584912, 3.293093, 1.592952], [3.585694, 0.846757, 2.461282], [1.823485, 2.487455, 3.019139], [1.929152, 7.882822, 4.284487], [5.355257, 2.44975, 12.984904], [3.565971, 4.035603, 12.484977], [3.566698, 1.60107, 11.571024], [5.356944, 3.240514, 10.727515], [1.780552, 0.82102, 9.995343], [3.56926, 2.424239, 9.168081], [5.363181, 4.025468, 8.356826], [1.786185, 1.607481, 7.610602], [3.571418, 3.255625, 6.770956], [3.572288, 0.808276, 5.943884], [1.803035, 2.405903, 5.326405], [5.352505, 4.951186, 14.128764], [7.129034, 6.544166, 15.253818], [5.347511, 8.13504, 15.797532], [5.347066, 5.702368, 16.680348], [7.135058, 7.350971, 17.512416], [1.798125, 4.065475, -0.013546], [3.586357, 5.637603, 0.754744], [5.364303, 7.268267, 1.570026], [5.365021, 4.865686, 2.491328], [3.583332, 6.434424, 3.040185], [3.577849, 3.963112, 4.181692], [7.144149, 6.447269, 12.996385], [5.355208, 8.035189, 12.480804], [5.355565, 5.59525, 11.581007], [7.145667, 7.238526, 10.743445], [3.569021, 4.816686, 9.998991], [5.35771, 6.415404, 9.18726], [7.147253, 8.014722, 8.384238], [3.570637, 5.599064, 7.622848], [5.356312, 7.222708, 6.792839], [5.361291, 4.802301, 5.874562], [3.573295, 6.356112, 5.337436], [7.134905, 0.954944, 14.125822], [1.770671, 2.550094, 15.250538], [7.13754, 4.135504, 15.787296], [7.13519, 1.696915, 16.664251], [1.769146, 3.349425, 17.522763], [3.588015, 0.070148, -0.017145], [5.357407, 1.658363, 0.723789], [7.162533, 3.34154, 1.578439], [7.155277, 0.871368, 3.142718], [5.344526, 2.49223, 3.019708], [5.226228, 7.88324, 4.289358], [1.778783, 2.448738, 12.989538], [7.14432, 4.03478, 12.483417], [7.145558, 1.601483, 11.571918], [1.780478, 3.240424, 10.729751], [5.35753, 0.82134, 9.995614], [7.147016, 2.423599, 9.166439], [1.778009, 4.025184, 8.357376], [5.355654, 1.608053, 7.611645], [7.14835, 3.247892, 6.744141], [7.149134, 0.804111, 5.992764], [5.340418, 2.404399, 5.326812], [1.774339, 4.952178, 14.129683], [3.565661, 6.542826, 15.254522], [1.771845, 8.126687, 15.754958], [1.769851, 5.699192, 16.670468], [3.557354, 7.351555, 17.511957], [5.376036, 4.06558, -0.012494], [7.163935, 5.673091, 0.744382], [1.80781, 7.269038, 1.568324], [1.803384, 4.86356, 2.490612], [7.163446, 6.392451, 3.046423], [7.156389, 4.043055, 4.19144], [3.566488, 6.44805, 12.997264], [1.778111, 8.036224, 12.485199], [1.779702, 5.595749, 11.581], [3.568413, 7.238208, 10.743313], [7.14581, 4.816691, 10.001475], [1.78183, 6.415534, 9.187248], [3.570256, 8.017399, 8.38026], [7.147873, 5.598136, 7.623592], [1.786898, 7.222812, 6.791066], [1.785058, 4.803647, 5.875139], [7.148341, 6.386833, 5.350257]]}, "relaxed_by_dft_angstrom": {"symbols": ["Cu", "Cu", "Cu", "Cu", "Cu", "Cu", "Cu", "Cu", "Cu", "Cu", "Cu", "Cu", "Cu", "Cu", "Cu", "Cu", "Cu", "Cu", "Cu", "Cu", "Cu", "Cu", "Cu", "Cu", "Cu", "Cu", "Cu", "Cu", "Cu", "Cu", "Cu", "Cu", "Cu", "Cu", "Cu", "Cu", "Cu", "Cu", "Cu", "Cu", "Cu", "Cu", "Cu", "Cu", "Cu", "Cu", "Cu", "Cu", "Cu", "Cu", "Cu", "Cu", "Cl", "Cu", "Cu", "Cu", "Cu", "Cu", "Cu", "Cu", "Cu", "Cu", "Cu", "Cu", "Cu", "Cu", "Cu", "Cu", "Cu", "Cu", "Cu", "Cu", "Cu", "Cu", "Cu", "Cu", "Cu", "Cu", "Cu", "Cu", "Cu", "Cu", "Cu", "Cu", "Cu", "Cu", "Cu", "Cu"], "cell": [[7.1536, 0.0, 0.0], [0.0, 7.997968, 0.0], [1.758593, 0.866447, 18.300013]], "positions": [[3.56754, 0.948219, 14.120752], [5.347494, 2.539558, 15.239412], [3.557859, 4.129822, 15.788492], [3.559043, 1.693605, 16.654883], [5.346334, 3.36028, 17.483947], [7.163151, 0.070771, -0.061866], [1.813246, 1.661817, 0.714135], [3.58464, 3.28855, 1.586387], [3.584146, 0.852563, 2.438237], [1.820474, 2.496675, 3.017664], [1.951196, 7.883787, 4.295098], [5.35575, 2.448868, 12.985046], [3.565731, 4.033195, 12.474831], [3.566448, 1.602295, 11.572368], [5.355966, 3.238777, 10.727688], [1.78071, 0.820951, 9.997409], [3.569108, 2.42342, 9.170116], [5.365155, 4.027708, 8.361013], [1.786479, 1.612164, 7.61275], [3.572501, 3.265116, 6.77579], [3.572916, 0.816774, 5.959376], [1.812466, 2.417412, 5.329345], [5.353343, 4.944699, 14.12424], [7.1281, 6.53285, 15.250415], [5.348046, 8.127209, 15.798726], [5.346775, 5.698763, 16.675956], [7.133471, 7.348966, 17.505646], [1.797645, 4.064476, -0.02192], [3.586098, 5.637562, 0.751116], [5.362584, 7.269471, 1.560707], [5.361513, 4.868685, 2.470613], [3.58189, 6.440199, 3.037464], [3.577824, 3.97565, 4.183868], [7.144211, 6.450435, 12.997557], [5.356077, 8.03543, 12.472016], [5.355985, 5.596024, 11.584012], [7.14582, 7.236888, 10.742883], [3.569085, 4.816043, 10.004515], [5.356407, 6.415875, 9.191865], [7.147384, 8.017164, 8.386618], [3.571134, 5.603106, 7.630296], [5.357207, 7.223313, 6.794672], [5.36611, 4.80769, 5.890131], [3.573621, 6.348688, 5.339482], [7.136101, 0.947331, 14.124655], [1.770224, 2.542472, 15.244789], [7.138317, 4.128309, 15.790592], [7.134408, 1.6936, 16.65651], [1.769191, 3.34648, 17.514449], [3.58702, 0.075194, -0.022908], [5.359288, 1.662379, 0.714837], [7.161723, 3.347791, 1.569363], [7.153547, 0.844168, 3.226553], [5.346327, 2.499951, 3.018098], [5.204466, 7.882081, 4.29964], [1.778368, 2.44761, 12.988481], [7.144554, 4.03351, 12.471444], [7.146187, 1.601719, 11.574955], [1.781382, 3.240036, 10.729819], [5.357622, 0.820422, 9.999622], [7.147679, 2.424713, 9.172161], [1.776643, 4.026977, 8.360078], [5.356304, 1.612597, 7.615261], [7.148662, 3.249641, 6.749672], [7.149709, 0.811543, 6.007854], [5.333314, 2.416615, 5.329659], [1.773087, 4.94988, 14.126058], [3.56658, 6.534865, 15.249818], [1.771017, 8.118027, 15.761115], [1.769952, 5.695232, 16.664857], [3.557606, 7.348529, 17.505899], [5.375525, 4.064651, -0.02125], [7.162037, 5.676778, 0.736682], [1.807794, 7.270047, 1.559601], [1.80589, 4.866713, 2.466889], [7.163346, 6.374761, 3.050723], [7.156392, 4.057907, 4.195346], [3.567142, 6.447943, 12.997641], [1.778011, 8.0358, 12.472329], [1.779889, 5.596247, 11.585499], [3.568716, 7.237719, 10.745618], [7.14641, 4.81742, 10.006423], [1.783677, 6.415951, 9.192141], [3.57117, 8.018029, 8.383022], [7.148697, 5.602048, 7.632285], [1.787678, 7.224046, 6.794462], [1.781727, 4.807899, 5.88957], [7.150156, 6.386519, 5.357655]]}}, {"cell": "clean Σ9(221) tilt boundary", "dft_version": "0.2.0", "k_mesh": [4, 4, 2], "energy_eV": -636592.3994712739, "stress_GPa": [[0.9708, -0.0, -0.0], [-0.0, -0.3315, -0.0619], [-0.0, -0.0619, -0.0917]], "total_site_moment_bohr_magnetons": 0.0, "start_made_by": "relaxation in the learned potential PET-OMat", "start_angstrom": {"symbols": ["Cu", "Cu", "Cu", "Cu", "Cu", "Cu", "Cu", "Cu", "Cu", "Cu", "Cu", "Cu", "Cu", "Cu", "Cu", "Cu", "Cu", "Cu", "Cu", "Cu", "Cu", "Cu", "Cu", "Cu", "Cu", "Cu", "Cu", "Cu", "Cu", "Cu", "Cu", "Cu", "Cu", "Cu", "Cu", "Cu", "Cu", "Cu", "Cu", "Cu", "Cu", "Cu", "Cu", "Cu", "Cu", "Cu", "Cu", "Cu", "Cu", "Cu", "Cu", "Cu", "Cu", "Cu", "Cu", "Cu", "Cu", "Cu", "Cu", "Cu", "Cu", "Cu", "Cu", "Cu", "Cu", "Cu", "Cu", "Cu", "Cu", "Cu", "Cu", "Cu", "Cu", "Cu", "Cu", "Cu", "Cu", "Cu", "Cu", "Cu", "Cu", "Cu", "Cu", "Cu", "Cu", "Cu", "Cu", "Cu", "Cu", "Cu", "Cu", "Cu", "Cu", "Cu", "Cu", "Cu"], "cell": [[7.587539, -0.0, -0.0], [-0.0, 7.587539, -0.0], [-0.0, 2.402721, 19.598203]], "positions": [[5.68812, 9.375625, 15.15162], [6.95271, 3.921961, 15.783178], [5.68812, 6.052104, 16.300645], [6.95271, 8.132839, 16.919518], [5.68812, 2.650113, 17.546011], [6.95271, 4.77967, 18.116128], [5.68812, 6.873918, 18.711357], [6.95271, 8.972831, 19.317715], [0.629761, 1.107482, 0.306869], [1.894351, 3.206395, 0.913228], [0.629761, 5.300643, 1.508456], [1.894351, 7.430201, 2.078573], [0.629761, 1.947474, 2.705067], [1.894351, 4.02821, 3.323939], [0.629761, 6.158352, 3.841406], [1.894351, 0.704688, 4.472964], [6.95271, 7.332763, 14.467547], [6.95271, 3.095107, 13.490438], [5.68812, 5.159107, 13.942937], [0.629761, 6.926762, 12.363475], [6.95271, 8.973816, 11.868933], [0.629761, 3.618457, 11.425226], [6.95271, 5.651525, 10.679329], [0.629761, 7.741264, 10.023437], [6.95271, 2.33905, 9.601147], [0.629761, 4.428788, 8.945255], [6.95271, 6.461857, 8.199358], [0.629761, 1.106497, 7.755652], [6.95271, 3.153552, 7.26111], [1.894351, 4.921206, 5.681647], [0.629761, 6.985206, 6.134146], [0.629761, 2.74755, 5.157038], [0.629761, 9.375625, 15.15162], [1.894351, 3.921961, 15.783178], [0.629761, 6.052104, 16.300645], [1.894351, 8.132839, 16.919518], [0.629761, 2.650113, 17.546011], [1.894351, 4.77967, 18.116128], [0.629761, 6.873918, 18.711357], [1.894351, 8.972831, 19.317715], [3.15894, 1.107482, 0.306869], [4.42353, 3.206395, 0.913228], [3.15894, 5.300643, 1.508456], [4.42353, 7.430201, 2.078573], [3.15894, 1.947474, 2.705067], [4.42353, 4.02821, 3.323939], [3.15894, 6.158352, 3.841406], [4.42353, 0.704688, 4.472964], [1.894351, 7.332763, 14.467547], [1.894351, 3.095107, 13.490438], [0.629761, 5.159107, 13.942937], [3.15894, 6.926762, 12.363475], [1.894351, 8.973816, 11.868933], [3.15894, 3.618457, 11.425226], [1.894351, 5.651525, 10.679329], [3.15894, 7.741264, 10.023437], [1.894351, 2.33905, 9.601147], [3.15894, 4.428788, 8.945255], [1.894351, 6.461857, 8.199358], [3.15894, 1.106497, 7.755652], [1.894351, 3.153552, 7.26111], [4.42353, 4.921206, 5.681647], [3.15894, 6.985206, 6.134146], [3.15894, 2.74755, 5.157038], [3.15894, 9.375625, 15.15162], [4.42353, 3.921961, 15.783178], [3.15894, 6.052104, 16.300645], [4.42353, 8.132839, 16.919518], [3.15894, 2.650113, 17.546011], [4.42353, 4.77967, 18.116128], [3.15894, 6.873918, 18.711357], [4.42353, 8.972831, 19.317715], [5.68812, 1.107482, 0.306869], [6.95271, 3.206395, 0.913228], [5.68812, 5.300643, 1.508456], [6.95271, 7.430201, 2.078573], [5.68812, 1.947474, 2.705067], [6.95271, 4.02821, 3.323939], [5.68812, 6.158352, 3.841406], [6.95271, 0.704688, 4.472964], [4.42353, 7.332763, 14.467547], [4.42353, 3.095107, 13.490438], [3.15894, 5.159107, 13.942937], [5.68812, 6.926762, 12.363475], [4.42353, 8.973816, 11.868933], [5.68812, 3.618457, 11.425226], [4.42353, 5.651525, 10.679329], [5.68812, 7.741264, 10.023437], [4.42353, 2.33905, 9.601147], [5.68812, 4.428788, 8.945255], [4.42353, 6.461857, 8.199358], [5.68812, 1.106497, 7.755652], [4.42353, 3.153552, 7.26111], [6.95271, 4.921206, 5.681647], [5.68812, 6.985206, 6.134146], [5.68812, 2.74755, 5.157038]]}, "relaxed_by_dft_angstrom": {"symbols": ["Cu", "Cu", "Cu", "Cu", "Cu", "Cu", "Cu", "Cu", "Cu", "Cu", "Cu", "Cu", "Cu", "Cu", "Cu", "Cu", "Cu", "Cu", "Cu", "Cu", "Cu", "Cu", "Cu", "Cu", "Cu", "Cu", "Cu", "Cu", "Cu", "Cu", "Cu", "Cu", "Cu", "Cu", "Cu", "Cu", "Cu", "Cu", "Cu", "Cu", "Cu", "Cu", "Cu", "Cu", "Cu", "Cu", "Cu", "Cu", "Cu", "Cu", "Cu", "Cu", "Cu", "Cu", "Cu", "Cu", "Cu", "Cu", "Cu", "Cu", "Cu", "Cu", "Cu", "Cu", "Cu", "Cu", "Cu", "Cu", "Cu", "Cu", "Cu", "Cu", "Cu", "Cu", "Cu", "Cu", "Cu", "Cu", "Cu", "Cu", "Cu", "Cu", "Cu", "Cu", "Cu", "Cu", "Cu", "Cu", "Cu", "Cu", "Cu", "Cu", "Cu", "Cu", "Cu", "Cu"], "cell": [[7.587539, 0.0, 0.0], [0.0, 7.587539, 0.0], [0.0, 2.402721, 19.598203]], "positions": [[5.68812, 9.375625, 15.15162], [6.95271, 3.921961, 15.783178], [5.68812, 6.052104, 16.300645], [6.95271, 8.132839, 16.919518], [5.68812, 2.650113, 17.546011], [6.95271, 4.77967, 18.116128], [5.68812, 6.873918, 18.711357], [6.95271, 8.972831, 19.317715], [0.629761, 1.107482, 0.306869], [1.894351, 3.206395, 0.913228], [0.629761, 5.300643, 1.508456], [1.894351, 7.430201, 2.078573], [0.629761, 1.947474, 2.705067], [1.894351, 4.02821, 3.323939], [0.629761, 6.158352, 3.841406], [1.894351, 0.704688, 4.472964], [6.95271, 7.332763, 14.467547], [6.95271, 3.095107, 13.490438], [5.68812, 5.159107, 13.942937], [0.629761, 6.926762, 12.363475], [6.95271, 8.973816, 11.868933], [0.629761, 3.618457, 11.425226], [6.95271, 5.651525, 10.679329], [0.629761, 7.741264, 10.023437], [6.95271, 2.33905, 9.601147], [0.629761, 4.428788, 8.945255], [6.95271, 6.461857, 8.199358], [0.629761, 1.106497, 7.755652], [6.95271, 3.153552, 7.26111], [1.894351, 4.921206, 5.681647], [0.629761, 6.985206, 6.134146], [0.629761, 2.74755, 5.157038], [0.629761, 9.375625, 15.15162], [1.894351, 3.921961, 15.783178], [0.629761, 6.052104, 16.300645], [1.894351, 8.132839, 16.919518], [0.629761, 2.650113, 17.546011], [1.894351, 4.77967, 18.116128], [0.629761, 6.873918, 18.711357], [1.894351, 8.972831, 19.317715], [3.15894, 1.107482, 0.306869], [4.42353, 3.206395, 0.913228], [3.15894, 5.300643, 1.508456], [4.42353, 7.430201, 2.078573], [3.15894, 1.947474, 2.705067], [4.42353, 4.02821, 3.323939], [3.15894, 6.158352, 3.841406], [4.42353, 0.704688, 4.472964], [1.894351, 7.332763, 14.467547], [1.894351, 3.095107, 13.490438], [0.629761, 5.159107, 13.942937], [3.15894, 6.926762, 12.363475], [1.894351, 8.973816, 11.868933], [3.15894, 3.618457, 11.425226], [1.894351, 5.651525, 10.679329], [3.15894, 7.741264, 10.023437], [1.894351, 2.33905, 9.601147], [3.15894, 4.428788, 8.945255], [1.894351, 6.461857, 8.199358], [3.15894, 1.106497, 7.755652], [1.894351, 3.153552, 7.26111], [4.42353, 4.921206, 5.681647], [3.15894, 6.985206, 6.134146], [3.15894, 2.74755, 5.157038], [3.15894, 9.375625, 15.15162], [4.42353, 3.921961, 15.783178], [3.15894, 6.052104, 16.300645], [4.42353, 8.132839, 16.919518], [3.15894, 2.650113, 17.546011], [4.42353, 4.77967, 18.116128], [3.15894, 6.873918, 18.711357], [4.42353, 8.972831, 19.317715], [5.68812, 1.107482, 0.306869], [6.95271, 3.206395, 0.913228], [5.68812, 5.300643, 1.508456], [6.95271, 7.430201, 2.078573], [5.68812, 1.947474, 2.705067], [6.95271, 4.02821, 3.323939], [5.68812, 6.158352, 3.841406], [6.95271, 0.704688, 4.472964], [4.42353, 7.332763, 14.467547], [4.42353, 3.095107, 13.490438], [3.15894, 5.159107, 13.942937], [5.68812, 6.926762, 12.363475], [4.42353, 8.973816, 11.868933], [5.68812, 3.618457, 11.425226], [4.42353, 5.651525, 10.679329], [5.68812, 7.741264, 10.023437], [4.42353, 2.33905, 9.601147], [5.68812, 4.428788, 8.945255], [4.42353, 6.461857, 8.199358], [5.68812, 1.106497, 7.755652], [4.42353, 3.153552, 7.26111], [6.95271, 4.921206, 5.681647], [5.68812, 6.985206, 6.134146], [5.68812, 2.74755, 5.157038]]}}, {"cell": "Σ9(221) tilt boundary with one Cl", "site": "in place of one Cu, 0.3 Å from site 2, with like sites only 2.53 Å apart, 10 neighbours at 2.43–2.80 Å and the next at 3.49", "energy_from_the_grain_eV": -0.8, "k_mesh": [4, 4, 2], "energy_eV": -631043.7809966943, "stress_GPa": [[-0.1294, -0.0, -0.0], [-0.0, -1.1262, 0.1754], [-0.0, 0.1754, -1.829]], "total_site_moment_bohr_magnetons": 0.0, "start_made_by": "relaxation in the learned potential PET-OMat", "start_angstrom": {"symbols": ["Cu", "Cu", "Cu", "Cu", "Cu", "Cu", "Cu", "Cu", "Cu", "Cu", "Cu", "Cu", "Cu", "Cu", "Cu", "Cu", "Cu", "Cu", "Cu", "Cu", "Cu", "Cu", "Cu", "Cu", "Cu", "Cu", "Cu", "Cu", "Cu", "Cu", "Cu", "Cu", "Cu", "Cu", "Cu", "Cu", "Cu", "Cu", "Cu", "Cu", "Cu", "Cu", "Cu", "Cu", "Cu", "Cu", "Cu", "Cu", "Cu", "Cu", "Cu", "Cu", "Cu", "Cu", "Cu", "Cu", "Cu", "Cu", "Cu", "Cu", "Cl", "Cu", "Cu", "Cu", "Cu", "Cu", "Cu", "Cu", "Cu", "Cu", "Cu", "Cu", "Cu", "Cu", "Cu", "Cu", "Cu", "Cu", "Cu", "Cu", "Cu", "Cu", "Cu", "Cu", "Cu", "Cu", "Cu", "Cu", "Cu", "Cu", "Cu", "Cu", "Cu", "Cu", "Cu", "Cu"], "cell": [[7.587539, 0.0, 0.0], [0.0, 7.587539, 0.0], [0.0, 2.402721, 19.598203]], "positions": [[5.689064, 9.385794, 15.159513], [6.952998, 3.930356, 15.798614], [5.689064, 6.067576, 16.306299], [6.952923, 8.148707, 16.917983], [5.689064, 2.666146, 17.54867], [6.952972, 4.797721, 18.117827], [5.689064, 6.895478, 18.704854], [6.951297, 8.994631, 19.309914], [0.63043, 1.127068, 0.299775], [1.895295, 3.230637, 0.888579], [0.6291, 5.33316, 1.483839], [1.895295, 7.444933, 2.062996], [0.630499, 1.967796, 2.674066], [1.895295, 4.0679, 3.259263], [0.624237, 6.184622, 3.83608], [1.895295, 0.723763, 4.442323], [6.950918, 7.345157, 14.468089], [6.953955, 3.101481, 13.509549], [5.689064, 5.15866, 13.971959], [0.622994, 6.874281, 12.382031], [6.950231, 8.945025, 11.925335], [0.628383, 3.59443, 11.45912], [6.948681, 5.616763, 10.687205], [0.627203, 7.711827, 10.091044], [6.950898, 2.31829, 9.646349], [0.619781, 4.39037, 8.997348], [6.956663, 6.415454, 8.19727], [0.597847, 1.049202, 7.869868], [6.900441, 3.116268, 7.245338], [1.895295, 4.969369, 5.595143], [0.638306, 7.015446, 6.146767], [0.584306, 2.800496, 5.02315], [0.631425, 9.383493, 15.157383], [1.895295, 3.930986, 15.804502], [0.6299, 6.069457, 16.305559], [1.895295, 8.147929, 16.915894], [0.629545, 2.664344, 17.548422], [1.895295, 4.798029, 18.114904], [0.63001, 6.895529, 18.701294], [1.895295, 8.993394, 19.303492], [3.16016, 1.127068, 0.299775], [4.424871, 3.232748, 0.898784], [3.16149, 5.33316, 1.483839], [4.42253, 7.452728, 2.071545], [3.160091, 1.967796, 2.674066], [4.429569, 4.078238, 3.287702], [3.166353, 6.184622, 3.83608], [4.422721, 0.726755, 4.467446], [1.895295, 7.344079, 14.465825], [1.895295, 3.118114, 13.517948], [0.628603, 5.156941, 13.980831], [3.167596, 6.874281, 12.382031], [1.895295, 8.922489, 11.997791], [3.162207, 3.59443, 11.45912], [1.895295, 5.613982, 10.700294], [3.163387, 7.711827, 10.091044], [1.895295, 2.279759, 9.741503], [3.170809, 4.39037, 8.997348], [1.895295, 6.467779, 8.2463], [3.192743, 1.049202, 7.869868], [1.895295, 3.114536, 7.105239], [4.441607, 4.953153, 5.681237], [3.152283, 7.015446, 6.146767], [3.206284, 2.800496, 5.02315], [3.159165, 9.383493, 15.157383], [4.42513, 3.930356, 15.798614], [3.160689, 6.069457, 16.305559], [4.425205, 8.148707, 16.917983], [3.161044, 2.664344, 17.548422], [4.425157, 4.797721, 18.117827], [3.16058, 6.895529, 18.701294], [4.426832, 8.994631, 19.309914], [5.689064, 1.127075, 0.305376], [6.953258, 3.232748, 0.898784], [5.689064, 5.330982, 1.494747], [6.955599, 7.452728, 2.071545], [5.689064, 1.973252, 2.686524], [6.948559, 4.078238, 3.287702], [5.689064, 6.200172, 3.833778], [6.955407, 0.726755, 4.467446], [4.427211, 7.345157, 14.468089], [4.424173, 3.101481, 13.509549], [3.161987, 5.156941, 13.980831], [5.689064, 6.886024, 12.370538], [4.427898, 8.945025, 11.925335], [5.689064, 3.596623, 11.452799], [4.429448, 5.616763, 10.687205], [5.689064, 7.707281, 10.060169], [4.42723, 2.31829, 9.646349], [5.689064, 4.396188, 8.948366], [4.421466, 6.415454, 8.19727], [5.689064, 1.07102, 7.822243], [4.477688, 3.116268, 7.245338], [6.936522, 4.953153, 5.681237], [5.689064, 7.02415, 6.137159], [5.689064, 2.791105, 5.11031]]}, "relaxed_by_dft_angstrom": {"symbols": ["Cu", "Cu", "Cu", "Cu", "Cu", "Cu", "Cu", "Cu", "Cu", "Cu", "Cu", "Cu", "Cu", "Cu", "Cu", "Cu", "Cu", "Cu", "Cu", "Cu", "Cu", "Cu", "Cu", "Cu", "Cu", "Cu", "Cu", "Cu", "Cu", "Cu", "Cu", "Cu", "Cu", "Cu", "Cu", "Cu", "Cu", "Cu", "Cu", "Cu", "Cu", "Cu", "Cu", "Cu", "Cu", "Cu", "Cu", "Cu", "Cu", "Cu", "Cu", "Cu", "Cu", "Cu", "Cu", "Cu", "Cu", "Cu", "Cu", "Cu", "Cl", "Cu", "Cu", "Cu", "Cu", "Cu", "Cu", "Cu", "Cu", "Cu", "Cu", "Cu", "Cu", "Cu", "Cu", "Cu", "Cu", "Cu", "Cu", "Cu", "Cu", "Cu", "Cu", "Cu", "Cu", "Cu", "Cu", "Cu", "Cu", "Cu", "Cu", "Cu", "Cu", "Cu", "Cu", "Cu"], "cell": [[7.587539, 0.0, 0.0], [0.0, 7.587539, 0.0], [0.0, 2.402721, 19.598203]], "positions": [[5.689064, 9.38894, 15.162576], [6.951405, 3.931922, 15.796723], [5.689064, 6.065882, 16.306409], [6.953422, 8.151891, 16.920306], [5.689064, 2.666536, 17.546747], [6.951704, 4.797829, 18.118699], [5.689064, 6.896947, 18.700023], [6.950874, 8.995538, 19.312001], [0.631906, 1.125704, 0.296584], [1.895295, 3.230407, 0.88903], [0.631156, 5.331071, 1.479878], [1.895295, 7.441926, 2.06019], [0.630817, 1.9653, 2.669011], [1.895295, 4.06756, 3.261407], [0.62547, 6.18174, 3.834137], [1.895295, 0.716521, 4.430752], [6.950044, 7.343341, 14.481571], [6.956312, 3.103535, 13.509339], [5.689064, 5.161842, 13.972022], [0.621063, 6.881304, 12.392484], [6.949156, 8.953172, 11.914612], [0.628528, 3.593913, 11.4559], [6.945486, 5.623623, 10.698817], [0.628714, 7.713599, 10.099232], [6.948912, 2.319066, 9.645671], [0.62152, 4.394695, 9.013072], [6.95708, 6.411651, 8.205703], [0.588207, 1.035958, 7.884086], [6.895607, 3.134796, 7.250703], [1.895295, 4.974147, 5.604696], [0.634429, 7.011025, 6.145156], [0.575872, 2.80611, 5.003623], [0.630613, 9.387447, 15.160949], [1.895295, 3.928989, 15.804853], [0.629576, 6.068684, 16.309183], [1.895295, 8.151281, 16.916404], [0.628272, 2.665282, 17.546565], [1.895295, 4.800966, 18.11496], [0.630231, 6.896547, 18.700058], [1.895295, 8.994702, 19.300119], [3.158684, 1.125704, 0.296584], [4.425169, 3.231164, 0.895437], [3.159434, 5.331071, 1.479878], [4.422731, 7.451696, 2.070388], [3.159773, 1.9653, 2.669011], [4.431313, 4.078381, 3.280557], [3.165119, 6.18174, 3.834137], [4.421733, 0.719552, 4.461896], [1.895295, 7.343245, 14.476716], [1.895295, 3.122645, 13.518578], [0.629402, 5.161285, 13.991114], [3.169527, 6.881304, 12.392484], [1.895295, 8.926243, 11.998388], [3.162061, 3.593913, 11.4559], [1.895295, 5.623413, 10.70412], [3.161876, 7.713599, 10.099232], [1.895295, 2.282943, 9.749432], [3.169069, 4.394695, 9.013072], [1.895295, 6.457739, 8.245617], [3.202383, 1.035958, 7.884086], [1.895295, 3.02426, 7.054365], [4.442791, 4.954243, 5.660887], [3.15616, 7.011025, 6.145156], [3.214718, 2.80611, 5.003623], [3.159977, 9.387447, 15.160949], [4.426724, 3.931922, 15.796723], [3.161014, 6.068684, 16.309183], [4.424707, 8.151891, 16.920306], [3.162318, 2.665282, 17.546565], [4.426425, 4.797829, 18.118699], [3.160358, 6.896547, 18.700058], [4.427255, 8.995538, 19.312001], [5.689064, 1.12592, 0.303723], [6.95296, 3.231164, 0.895437], [5.689064, 5.326422, 1.48905], [6.955398, 7.451696, 2.070388], [5.689064, 1.970335, 2.686152], [6.946816, 4.078381, 3.280557], [5.689064, 6.202906, 3.828566], [6.956396, 0.719552, 4.461896], [4.428085, 7.343341, 14.481571], [4.421817, 3.103535, 13.509339], [3.161188, 5.161285, 13.991114], [5.689064, 6.903631, 12.37828], [4.428972, 8.953172, 11.914612], [5.689064, 3.594282, 11.448837], [4.432643, 5.623623, 10.698817], [5.689064, 7.7096, 10.055578], [4.429217, 2.319066, 9.645671], [5.689064, 4.398706, 8.964235], [4.421049, 6.411651, 8.205703], [5.689064, 1.076389, 7.819784], [4.482521, 3.134796, 7.250703], [6.935337, 4.954243, 5.660887], [5.689064, 7.020898, 6.141495], [5.689064, 2.790728, 5.107042]]}}, {"cell": "Σ9(221) tilt boundary with one Cl", "site": "in place of one Cu, 0.2 Å from site 3, with like sites only 2.53 Å apart, 11 neighbours at 2.30–2.99 Å and the next at 3.41", "energy_from_the_grain_eV": -0.778, "k_mesh": [4, 4, 2], "energy_eV": -631043.7872675464, "stress_GPa": [[-0.1315, -0.0, -0.0], [-0.0, -1.2322, 0.2966], [-0.0, 0.2966, -1.2946]], "total_site_moment_bohr_magnetons": 0.0, "start_made_by": "relaxation in the learned potential PET-OMat", "start_angstrom": {"symbols": ["Cu", "Cu", "Cu", "Cu", "Cu", "Cu", "Cu", "Cu", "Cu", "Cu", "Cu", "Cu", "Cu", "Cu", "Cu", "Cu", "Cu", "Cu", "Cu", "Cu", "Cu", "Cu", "Cu", "Cu", "Cu", "Cu", "Cu", "Cu", "Cu", "Cu", "Cu", "Cu", "Cu", "Cu", "Cu", "Cu", "Cu", "Cu", "Cu", "Cu", "Cu", "Cu", "Cu", "Cu", "Cu", "Cu", "Cu", "Cu", "Cu", "Cu", "Cu", "Cu", "Cu", "Cu", "Cu", "Cu", "Cu", "Cu", "Cu", "Cu", "Cu", "Cu", "Cu", "Cu", "Cu", "Cu", "Cu", "Cu", "Cu", "Cu", "Cu", "Cu", "Cu", "Cu", "Cu", "Cu", "Cu", "Cu", "Cu", "Cu", "Cu", "Cu", "Cu", "Cu", "Cl", "Cu", "Cu", "Cu", "Cu", "Cu", "Cu", "Cu", "Cu", "Cu", "Cu", "Cu"], "cell": [[7.587539, 0.0, 0.0], [0.0, 7.587539, 0.0], [0.0, 2.402721, 19.598203]], "positions": [[5.694968, 9.359076, 15.196607], [6.956297, 3.901949, 15.804132], [5.696721, 6.026236, 16.332428], [6.956265, 8.112803, 16.940411], [5.689586, 2.63919, 17.57315], [6.954907, 4.766083, 18.134059], [5.688951, 6.864818, 18.728978], [6.954288, 8.963928, 19.331642], [0.630705, 1.10209, 0.316151], [1.895759, 3.20578, 0.922052], [0.630705, 5.297554, 1.519032], [1.895386, 7.431849, 2.083534], [0.630705, 1.957362, 2.701946], [1.896318, 4.03484, 3.33544], [0.630705, 6.165528, 3.842239], [1.895251, 0.723544, 4.458943], [6.947361, 7.312276, 14.480604], [6.973669, 3.085058, 13.514634], [5.688444, 5.1279, 13.964583], [0.630705, 6.905646, 12.362542], [7.001682, 8.972932, 11.858602], [0.630705, 3.646903, 11.433239], [6.97516, 5.697698, 10.614415], [0.630705, 7.777242, 10.003009], [6.948555, 2.376283, 9.606414], [0.630705, 4.443186, 8.914324], [6.959893, 6.464932, 8.150727], [0.630705, 1.128797, 7.747489], [6.958207, 3.167959, 7.249902], [1.895842, 4.946933, 5.689797], [0.630705, 7.022534, 6.11293], [0.630705, 2.761406, 5.153075], [0.630705, 9.343952, 15.163913], [1.892652, 3.901949, 15.804132], [0.630705, 6.033624, 16.319248], [1.892683, 8.112803, 16.940411], [0.630705, 2.633223, 17.558972], [1.894041, 4.766083, 18.134059], [0.630705, 6.862412, 18.726385], [1.89466, 8.963928, 19.331642], [3.160002, 1.105042, 0.322423], [4.424474, 3.205891, 0.9216], [3.159837, 5.298285, 1.51985], [4.424474, 7.432874, 2.085749], [3.160299, 1.958609, 2.707748], [4.424474, 4.034779, 3.336842], [3.160374, 6.165158, 3.84233], [4.424474, 0.723059, 4.462319], [1.901587, 7.312276, 14.480604], [1.875279, 3.085058, 13.514634], [0.630705, 5.161156, 13.972539], [3.130038, 6.84801, 12.355581], [1.847267, 8.972932, 11.858602], [3.122045, 3.793153, 11.475976], [1.873788, 5.697698, 10.614415], [3.124771, 7.733821, 9.948937], [1.900394, 2.376283, 9.606414], [3.154805, 4.438862, 8.930789], [1.889055, 6.464932, 8.150727], [3.165195, 1.138559, 7.742154], [1.890742, 3.167959, 7.249902], [4.424474, 4.945896, 5.693131], [3.159883, 7.020958, 6.114428], [3.161434, 2.758789, 5.165173], [3.15398, 9.359076, 15.196607], [4.424474, 3.896834, 15.79877], [3.152228, 6.026236, 16.332428], [4.424474, 8.116961, 16.946546], [3.159362, 2.63919, 17.57315], [4.424474, 4.766704, 18.130362], [3.159997, 6.864818, 18.728978], [4.424474, 8.965151, 19.335463], [5.688947, 1.105042, 0.322423], [6.953189, 3.20578, 0.922052], [5.689112, 5.298285, 1.51985], [6.953563, 7.431849, 2.083534], [5.68865, 1.958609, 2.707748], [6.95263, 4.03484, 3.33544], [5.688575, 6.165158, 3.84233], [6.953698, 0.723544, 4.458943], [4.424474, 7.255948, 14.542979], [4.424474, 3.084589, 13.507653], [3.160504, 5.1279, 13.964583], [5.718911, 6.84801, 12.355581], [4.424474, 8.946369, 11.997326], [5.726903, 3.793153, 11.475976], [4.424474, 5.69483, 10.604369], [5.724177, 7.733821, 9.948937], [4.424474, 2.386962, 9.622423], [5.694144, 4.438862, 8.930789], [4.424474, 6.469855, 8.158677], [5.683754, 1.138559, 7.742154], [4.424474, 3.177147, 7.264702], [6.953107, 4.946933, 5.689797], [5.689065, 7.020958, 6.114428], [5.687515, 2.758789, 5.165173]]}, "relaxed_by_dft_angstrom": {"symbols": ["Cu", "Cu", "Cu", "Cu", "Cu", "Cu", "Cu", "Cu", "Cu", "Cu", "Cu", "Cu", "Cu", "Cu", "Cu", "Cu", "Cu", "Cu", "Cu", "Cu", "Cu", "Cu", "Cu", "Cu", "Cu", "Cu", "Cu", "Cu", "Cu", "Cu", "Cu", "Cu", "Cu", "Cu", "Cu", "Cu", "Cu", "Cu", "Cu", "Cu", "Cu", "Cu", "Cu", "Cu", "Cu", "Cu", "Cu", "Cu", "Cu", "Cu", "Cu", "Cu", "Cu", "Cu", "Cu", "Cu", "Cu", "Cu", "Cu", "Cu", "Cu", "Cu", "Cu", "Cu", "Cu", "Cu", "Cu", "Cu", "Cu", "Cu", "Cu", "Cu", "Cu", "Cu", "Cu", "Cu", "Cu", "Cu", "Cu", "Cu", "Cu", "Cu", "Cu", "Cu", "Cl", "Cu", "Cu", "Cu", "Cu", "Cu", "Cu", "Cu", "Cu", "Cu", "Cu", "Cu"], "cell": [[7.587539, 0.0, 0.0], [0.0, 7.587539, 0.0], [0.0, 2.402721, 19.598203]], "positions": [[5.695035, 9.366042, 15.194855], [6.957766, 3.899616, 15.802109], [5.69731, 6.024925, 16.338522], [6.957033, 8.118637, 16.938623], [5.691001, 2.639846, 17.572797], [6.953673, 4.766127, 18.138845], [5.688526, 6.866914, 18.725923], [6.954258, 8.966153, 19.333124], [0.630705, 1.09804, 0.31485], [1.895201, 3.205435, 0.921424], [0.630705, 5.296653, 1.518458], [1.895751, 7.431051, 2.087292], [0.630705, 1.954913, 2.698942], [1.897966, 4.035572, 3.330507], [0.630705, 6.166393, 3.845023], [1.89419, 0.721945, 4.458442], [6.948863, 7.302314, 14.502754], [6.975432, 3.096929, 13.505657], [5.688734, 5.129301, 13.983288], [0.630705, 6.924917, 12.371894], [7.000963, 8.985334, 11.845292], [0.630705, 3.64214, 11.412913], [6.976673, 5.702196, 10.612713], [0.630705, 7.780936, 10.005161], [6.947344, 2.377064, 9.595889], [0.630705, 4.440599, 8.911121], [6.959257, 6.466953, 8.156102], [0.630705, 1.129685, 7.756888], [6.959419, 3.164562, 7.241711], [1.897267, 4.946031, 5.678858], [0.630705, 7.022317, 6.118169], [0.630705, 2.769223, 5.137351], [0.630705, 9.34866, 15.15776], [1.891182, 3.899616, 15.802109], [0.630705, 6.028327, 16.333009], [1.891916, 8.118637, 16.938623], [0.630705, 2.634986, 17.556296], [1.895275, 4.766127, 18.138845], [0.630705, 6.867358, 18.725777], [1.89469, 8.966153, 19.333124], [3.160353, 1.103435, 0.322732], [4.424474, 3.20453, 0.922794], [3.159758, 5.296678, 1.514869], [4.424474, 7.430704, 2.086275], [3.160356, 1.95599, 2.706577], [4.424474, 4.037311, 3.333305], [3.160317, 6.165768, 3.841751], [4.424474, 0.719212, 4.456628], [1.900086, 7.302314, 14.502754], [1.873517, 3.096929, 13.505657], [0.630705, 5.168831, 13.981275], [3.11705, 6.831996, 12.364042], [1.847985, 8.985334, 11.845292], [3.115852, 3.788968, 11.453264], [1.872275, 5.702196, 10.612713], [3.12586, 7.735669, 9.950053], [1.901605, 2.377064, 9.595889], [3.154217, 4.435447, 8.928898], [1.889691, 6.466953, 8.156102], [3.164558, 1.13685, 7.748023], [1.88953, 3.164562, 7.241711], [4.424474, 4.943649, 5.685142], [3.161182, 7.018502, 6.115198], [3.161457, 2.762095, 5.154502], [3.153913, 9.366042, 15.194855], [4.424474, 3.893011, 15.803279], [3.151638, 6.024925, 16.338522], [4.424474, 8.122929, 16.945535], [3.157948, 2.639846, 17.572797], [4.424474, 4.768426, 18.132591], [3.160423, 6.866914, 18.725923], [4.424474, 8.967932, 19.334957], [5.688596, 1.103435, 0.322732], [6.953747, 3.205435, 0.921424], [5.68919, 5.296678, 1.514869], [6.953198, 7.431051, 2.087292], [5.688592, 1.95599, 2.706577], [6.950982, 4.035572, 3.330507], [5.688631, 6.165768, 3.841751], [6.954758, 0.721945, 4.458442], [4.424474, 7.25133, 14.562088], [4.424474, 3.107304, 13.498225], [3.160215, 5.129301, 13.983288], [5.731899, 6.831996, 12.364042], [4.424474, 8.897055, 12.066013], [5.733097, 3.788968, 11.453264], [4.424474, 5.691187, 10.605889], [5.723088, 7.735669, 9.950053], [4.424474, 2.385535, 9.617369], [5.694731, 4.435447, 8.928898], [4.424474, 6.472883, 8.168662], [5.68439, 1.13685, 7.748023], [4.424474, 3.173427, 7.255917], [6.951681, 4.946031, 5.678858], [5.687766, 7.018502, 6.115198], [5.687492, 2.762095, 5.154502]]}}, {"cell": "Σ9(221) tilt boundary with one Cl", "site": "in place of one Cu, 0.2 Å from site 4, with like sites only 2.53 Å apart, 11 neighbours at 2.30–2.87 Å and the next at 3.38", "energy_from_the_grain_eV": -0.746, "k_mesh": [4, 4, 2], "energy_eV": -631043.7551653316, "stress_GPa": [[0.0026, -0.0, -0.0], [-0.0, -1.4897, -0.2874], [-0.0, -0.2874, -1.3121]], "total_site_moment_bohr_magnetons": 0.0, "start_made_by": "relaxation in the learned potential PET-OMat", "start_angstrom": {"symbols": ["Cu", "Cu", "Cu", "Cu", "Cu", "Cu", "Cu", "Cu", "Cu", "Cu", "Cu", "Cu", "Cu", "Cu", "Cu", "Cu", "Cu", "Cu", "Cu", "Cu", "Cu", "Cu", "Cu", "Cu", "Cu", "Cu", "Cu", "Cu", "Cu", "Cu", "Cu", "Cu", "Cu", "Cu", "Cu", "Cu", "Cu", "Cu", "Cu", "Cu", "Cu", "Cu", "Cu", "Cu", "Cu", "Cu", "Cu", "Cu", "Cu", "Cu", "Cu", "Cu", "Cu", "Cu", "Cu", "Cu", "Cu", "Cu", "Cu", "Cu", "Cu", "Cl", "Cu", "Cu", "Cu", "Cu", "Cu", "Cu", "Cu", "Cu", "Cu", "Cu", "Cu", "Cu", "Cu", "Cu", "Cu", "Cu", "Cu", "Cu", "Cu", "Cu", "Cu", "Cu", "Cu", "Cu", "Cu", "Cu", "Cu", "Cu", "Cu", "Cu", "Cu", "Cu", "Cu", "Cu"], "cell": [[7.587539, 0.0, 0.0], [0.0, 7.587539, 0.0], [0.0, 2.402721, 19.598203]], "positions": [[5.690075, 9.37784, 15.151447], [6.954096, 3.925904, 15.783369], [5.688923, 6.049592, 16.303146], [6.953235, 8.129652, 16.918931], [5.689109, 2.645482, 17.53873], [6.953068, 4.772568, 18.108933], [5.688858, 6.86427, 18.706015], [6.952428, 8.958604, 19.306511], [0.630705, 1.098553, 0.284643], [1.892129, 3.192369, 0.898032], [0.630705, 5.276964, 1.498273], [1.888149, 7.417162, 2.043073], [0.630705, 1.932916, 2.678957], [1.900424, 3.996559, 3.327054], [0.630705, 6.131884, 3.825034], [1.878268, 0.667713, 4.419203], [6.953742, 7.334255, 14.485389], [6.956595, 3.109824, 13.504131], [5.688796, 5.169325, 13.941118], [0.630705, 6.964816, 12.385854], [6.953985, 9.00258, 11.88419], [0.630705, 3.647166, 11.441847], [6.956522, 5.685926, 10.712082], [0.630705, 7.772588, 10.04555], [6.957773, 2.369952, 9.622673], [0.630705, 4.47292, 8.965447], [6.949154, 6.492334, 8.220142], [0.630705, 1.110178, 7.777851], [6.972688, 3.171892, 7.292258], [1.848174, 4.919717, 5.668682], [0.630705, 7.002143, 6.135044], [0.630705, 2.719543, 5.170048], [0.630705, 9.377328, 15.152827], [1.894853, 3.925904, 15.783369], [0.630705, 6.049128, 16.302648], [1.895714, 8.129652, 16.918931], [0.630705, 2.643769, 17.538256], [1.895881, 4.772568, 18.108933], [0.630705, 6.865254, 18.703228], [1.89652, 8.958604, 19.306511], [3.16008, 1.095503, 0.293967], [4.424474, 3.187932, 0.893942], [3.160857, 5.274906, 1.498472], [4.424474, 7.410381, 2.050291], [3.157582, 1.937628, 2.686339], [4.424474, 3.987183, 3.297753], [3.132285, 6.164936, 3.788965], [4.424474, 0.671234, 4.412915], [1.895206, 7.334255, 14.485389], [1.892353, 3.109824, 13.504131], [0.630705, 5.172777, 13.939356], [3.159521, 6.960951, 12.38917], [1.894963, 9.00258, 11.88419], [3.159386, 3.648431, 11.456096], [1.892427, 5.685926, 10.712082], [3.150434, 7.779075, 10.057155], [1.891175, 2.369952, 9.622673], [3.153939, 4.456752, 8.997908], [1.899795, 6.492334, 8.220142], [3.158694, 1.14321, 7.778781], [1.87626, 3.171892, 7.292258], [4.424474, 4.949405, 5.830807], [3.12831, 7.061898, 6.133803], [3.124197, 2.611695, 5.190858], [3.158874, 9.37784, 15.151447], [4.424474, 3.925882, 15.784784], [3.160026, 6.049592, 16.303146], [4.424474, 8.130001, 16.917086], [3.159839, 2.645482, 17.53873], [4.424474, 4.771672, 18.109706], [3.16009, 6.86427, 18.706015], [4.424474, 8.959661, 19.304657], [5.688869, 1.095503, 0.293967], [6.956819, 3.192369, 0.898032], [5.688091, 5.274906, 1.498472], [6.9608, 7.417162, 2.043073], [5.691367, 1.937628, 2.686339], [6.948525, 3.996559, 3.327054], [5.716663, 6.164936, 3.788965], [6.97068, 0.667713, 4.419203], [4.424474, 7.334946, 14.485237], [4.424474, 3.10604, 13.506856], [3.160152, 5.169325, 13.941118], [5.689428, 6.960951, 12.38917], [4.424474, 9.002005, 11.879975], [5.689562, 3.648431, 11.456096], [4.424474, 5.683868, 10.717342], [5.698515, 7.779075, 10.057155], [4.424474, 2.373968, 9.622567], [5.695009, 4.456752, 8.997908], [4.424474, 6.557027, 8.286941], [5.690254, 1.14321, 7.778781], [4.424474, 3.162953, 7.289862], [7.000774, 4.919717, 5.668682], [5.720639, 7.061898, 6.133803], [5.724752, 2.611695, 5.190858]]}, "relaxed_by_dft_angstrom": {"symbols": ["Cu", "Cu", "Cu", "Cu", "Cu", "Cu", "Cu", "Cu", "Cu", "Cu", "Cu", "Cu", "Cu", "Cu", "Cu", "Cu", "Cu", "Cu", "Cu", "Cu", "Cu", "Cu", "Cu", "Cu", "Cu", "Cu", "Cu", "Cu", "Cu", "Cu", "Cu", "Cu", "Cu", "Cu", "Cu", "Cu", "Cu", "Cu", "Cu", "Cu", "Cu", "Cu", "Cu", "Cu", "Cu", "Cu", "Cu", "Cu", "Cu", "Cu", "Cu", "Cu", "Cu", "Cu", "Cu", "Cu", "Cu", "Cu", "Cu", "Cu", "Cu", "Cl", "Cu", "Cu", "Cu", "Cu", "Cu", "Cu", "Cu", "Cu", "Cu", "Cu", "Cu", "Cu", "Cu", "Cu", "Cu", "Cu", "Cu", "Cu", "Cu", "Cu", "Cu", "Cu", "Cu", "Cu", "Cu", "Cu", "Cu", "Cu", "Cu", "Cu", "Cu", "Cu", "Cu", "Cu"], "cell": [[7.587539, 0.0, 0.0], [0.0, 7.587539, 0.0], [0.0, 2.402721, 19.598203]], "positions": [[5.690005, 9.381657, 15.152557], [6.954562, 3.925004, 15.782907], [5.689127, 6.048721, 16.305343], [6.952609, 8.133515, 16.917335], [5.688823, 2.644686, 17.537681], [6.952791, 4.771167, 18.108801], [5.689957, 6.862933, 18.703467], [6.95286, 8.954519, 19.305658], [0.630705, 1.09302, 0.282532], [1.891254, 3.189366, 0.894303], [0.630705, 5.269317, 1.494211], [1.887672, 7.412743, 2.04187], [0.630705, 1.927381, 2.673661], [1.900152, 3.994202, 3.314384], [0.630705, 6.12878, 3.821505], [1.875615, 0.658747, 4.418703], [6.954997, 7.32987, 14.494353], [6.95594, 3.11527, 13.502932], [5.688676, 5.17326, 13.951316], [0.630705, 6.962217, 12.385275], [6.952414, 9.00737, 11.883496], [0.630705, 3.652175, 11.435866], [6.957587, 5.687602, 10.703848], [0.630705, 7.785067, 10.059371], [6.958902, 2.375489, 9.618661], [0.630705, 4.47352, 8.955499], [6.951231, 6.510955, 8.247495], [0.630705, 1.10469, 7.782384], [6.974212, 3.162645, 7.281507], [1.849132, 4.908259, 5.648699], [0.630705, 6.978421, 6.145554], [0.630705, 2.723562, 5.152123], [0.630705, 9.38055, 15.154079], [1.894387, 3.925004, 15.782907], [0.630705, 6.047315, 16.304813], [1.89634, 8.133515, 16.917335], [0.630705, 2.644338, 17.538178], [1.896157, 4.771167, 18.108801], [0.630705, 6.863706, 18.693634], [1.896089, 8.954519, 19.305658], [3.159443, 1.08924, 0.292128], [4.424474, 3.180365, 0.887632], [3.162551, 5.27019, 1.495104], [4.424474, 7.408639, 2.054342], [3.15658, 1.93262, 2.682189], [4.424474, 3.981716, 3.291512], [3.133048, 6.162117, 3.786233], [4.424474, 0.671979, 4.413771], [1.893951, 7.32987, 14.494353], [1.893008, 3.11527, 13.502932], [0.630705, 5.174466, 13.947935], [3.160082, 6.961308, 12.39122], [1.896535, 9.00737, 11.883496], [3.157893, 3.651678, 11.450505], [1.891362, 5.687602, 10.703848], [3.150239, 7.785937, 10.066983], [1.890046, 2.375489, 9.618661], [3.154033, 4.45548, 8.994281], [1.897718, 6.510955, 8.247495], [3.158477, 1.143005, 7.793512], [1.874736, 3.162645, 7.281507], [4.424474, 4.98876, 5.905753], [3.116156, 7.072648, 6.142173], [3.120084, 2.616726, 5.166076], [3.158943, 9.381657, 15.152557], [4.424474, 3.924041, 15.783752], [3.159822, 6.048721, 16.305343], [4.424474, 8.131772, 16.918128], [3.160126, 2.644686, 17.537681], [4.424474, 4.771785, 18.108954], [3.158991, 6.862933, 18.703467], [4.424474, 8.958312, 19.306506], [5.689505, 1.08924, 0.292128], [6.957694, 3.189366, 0.894303], [5.686397, 5.27019, 1.495104], [6.961277, 7.412743, 2.04187], [5.692369, 1.93262, 2.682189], [6.948797, 3.994202, 3.314384], [5.715901, 6.162117, 3.786233], [6.973333, 0.658747, 4.418703], [4.424474, 7.333309, 14.492156], [4.424474, 3.110628, 13.504022], [3.160272, 5.17326, 13.951316], [5.688866, 6.961308, 12.39122], [4.424474, 9.006731, 11.876382], [5.691056, 3.651678, 11.450505], [4.424474, 5.684749, 10.712562], [5.69871, 7.785937, 10.066983], [4.424474, 2.381015, 9.625432], [5.694916, 4.45548, 8.994281], [4.424474, 6.5672, 8.307745], [5.690471, 1.143005, 7.793512], [4.424474, 3.141713, 7.282118], [6.999817, 4.908259, 5.648699], [5.732793, 7.072648, 6.142173], [5.728865, 2.616726, 5.166076]]}}, {"cell": "clean Σ5(100) twist boundary", "dft_version": "0.2.0", "k_mesh": [4, 4, 2], "energy_eV": -663116.5369925527, "stress_GPa": [[1.9178, -0.0, -0.0], [-0.0, 1.9178, -0.0], [-0.0, -0.0, 0.3681]], "total_site_moment_bohr_magnetons": 0.0, "start_made_by": "relaxation in the learned potential PET-OMat", "start_angstrom": {"symbols": ["Cu", "Cu", "Cu", "Cu", "Cu", "Cu", "Cu", "Cu", "Cu", "Cu", "Cu", "Cu", "Cu", "Cu", "Cu", "Cu", "Cu", "Cu", "Cu", "Cu", "Cu", "Cu", "Cu", "Cu", "Cu", "Cu", "Cu", "Cu", "Cu", "Cu", "Cu", "Cu", "Cu", "Cu", "Cu", "Cu", "Cu", "Cu", "Cu", "Cu", "Cu", "Cu", "Cu", "Cu", "Cu", "Cu", "Cu", "Cu", "Cu", "Cu", "Cu", "Cu", "Cu", "Cu", "Cu", "Cu", "Cu", "Cu", "Cu", "Cu", "Cu", "Cu", "Cu", "Cu", "Cu", "Cu", "Cu", "Cu", "Cu", "Cu", "Cu", "Cu", "Cu", "Cu", "Cu", "Cu", "Cu", "Cu", "Cu", "Cu", "Cu", "Cu", "Cu", "Cu", "Cu", "Cu", "Cu", "Cu", "Cu", "Cu", "Cu", "Cu", "Cu", "Cu", "Cu", "Cu", "Cu", "Cu", "Cu", "Cu"], "cell": [[7.587539, -2.52918, 0.0], [2.52918, 7.587539, 0.0], [0.0, 0.0, 18.470154]], "positions": [[7.261656, 2.404228, 14.941692], [2.287667, 2.34322, 14.941692], [2.275986, 4.945088, 14.718425], [9.851844, 5.017777, 14.941692], [7.407034, -0.10159, 14.941692], [8.618643, 3.662441, 16.676034], [3.520868, 3.698556, 16.676034], [6.051698, 1.131611, 16.676034], [1.011396, 1.151319, 16.74681], [8.616992, 1.171027, 16.676034], [9.851674, 4.936952, 0.010568], [7.326209, -0.10142, 0.010568], [7.342481, 2.404058, 0.010568], [2.287837, 2.424045, 0.010568], [2.275986, 4.945088, 0.010568], [1.011396, 1.151319, 1.74448], [8.616992, 1.171027, 1.815255], [8.618643, 3.662441, 1.815255], [3.520868, 3.698556, 1.815255], [6.051698, 1.131611, 1.815255], [2.287667, 2.34322, 3.549598], [2.275986, 4.945088, 3.772865], [4.793484, 2.488598, 3.549598], [7.407034, -0.10159, 3.549598], [7.261656, 2.404228, 3.549598], [8.144241, 2.110033, 12.784675], [2.581862, 3.225805, 12.784675], [9.557648, 4.135192, 12.784675], [6.524449, 0.192605, 12.784675], [1.011396, 1.151319, 13.007942], [2.275986, 4.945088, 10.979556], [4.32593, 3.430202, 11.050332], [6.320052, 1.936674, 11.050332], [8.348638, 0.365964, 11.050332], [7.81358, 3.930795, 11.050332], [6.58921, 0.144246, 9.245645], [1.011396, 1.151319, 9.245645], [8.07948, 2.158392, 9.245645], [2.533503, 3.161043, 9.245645], [9.606008, 4.199954, 9.245645], [8.348638, 0.365964, 7.440958], [2.755221, 1.401616, 7.440958], [2.275986, 4.945088, 7.511734], [4.32593, 3.430202, 7.440958], [6.320052, 1.936674, 7.440958], [2.581862, 3.225805, 5.706615], [9.557648, 4.135192, 5.706615], [6.524449, 0.192605, 5.706615], [1.011396, 1.151319, 5.483348], [8.144241, 2.110033, 5.706615], [2.203297, -0.124952, 14.941692], [7.346026, 4.872399, 14.941692], [4.805165, -0.113271, 14.718425], [4.793484, 2.488598, 14.941692], [4.877854, 4.956769, 14.941692], [3.560284, 1.133261, 16.676034], [6.050047, -1.359803, 16.676034], [3.522518, 6.18997, 16.676034], [6.069755, 3.680498, 16.74681], [6.087813, 6.229386, 16.676034], [4.793315, 2.407773, 0.010568], [4.797029, 4.956939, 0.010568], [2.284122, -0.125121, 0.010568], [7.346196, 4.953224, 0.010568], [4.805165, -0.113271, 0.010568], [6.069755, 3.680498, 1.74448], [6.087813, 6.229386, 1.815255], [3.560284, 1.133261, 1.815255], [6.050047, -1.359803, 1.815255], [3.522518, 6.18997, 1.815255], [7.346026, 4.872399, 3.549598], [4.805165, -0.113271, 3.772865], [9.851844, 5.017777, 3.549598], [4.877854, 4.956769, 3.549598], [2.203297, -0.124952, 3.549598], [3.085882, -0.419147, 12.784675], [7.640221, 5.754985, 12.784675], [4.499289, 1.606012, 12.784675], [3.995269, 5.250964, 12.784675], [6.069755, 3.680498, 13.007942], [4.805165, -0.113271, 10.979556], [6.85511, -1.628157, 11.050332], [3.790872, 6.995033, 11.050332], [5.819459, 5.424323, 11.050332], [2.755221, 1.401616, 11.050332], [4.060031, 5.202605, 9.245645], [6.069755, 3.680498, 9.245645], [3.021121, -0.370788, 9.245645], [7.591862, 5.690223, 9.245645], [4.547649, 1.670774, 9.245645], [5.819459, 5.424323, 7.440958], [7.81358, 3.930795, 7.440958], [4.805165, -0.113271, 7.511734], [6.85511, -1.628157, 7.440958], [3.790872, 6.995033, 7.440958], [7.640221, 5.754985, 5.706615], [4.499289, 1.606012, 5.706615], [3.995269, 5.250964, 5.706615], [6.069755, 3.680498, 5.483348], [3.085882, -0.419147, 5.706615]]}, "relaxed_by_dft_angstrom": {"symbols": ["Cu", "Cu", "Cu", "Cu", "Cu", "Cu", "Cu", "Cu", "Cu", "Cu", "Cu", "Cu", "Cu", "Cu", "Cu", "Cu", "Cu", "Cu", "Cu", "Cu", "Cu", "Cu", "Cu", "Cu", "Cu", "Cu", "Cu", "Cu", "Cu", "Cu", "Cu", "Cu", "Cu", "Cu", "Cu", "Cu", "Cu", "Cu", "Cu", "Cu", "Cu", "Cu", "Cu", "Cu", "Cu", "Cu", "Cu", "Cu", "Cu", "Cu", "Cu", "Cu", "Cu", "Cu", "Cu", "Cu", "Cu", "Cu", "Cu", "Cu", "Cu", "Cu", "Cu", "Cu", "Cu", "Cu", "Cu", "Cu", "Cu", "Cu", "Cu", "Cu", "Cu", "Cu", "Cu", "Cu", "Cu", "Cu", "Cu", "Cu", "Cu", "Cu", "Cu", "Cu", "Cu", "Cu", "Cu", "Cu", "Cu", "Cu", "Cu", "Cu", "Cu", "Cu", "Cu", "Cu", "Cu", "Cu", "Cu", "Cu"], "cell": [[7.587539, -2.52918, 0.0], [2.52918, 7.587539, 0.0], [0.0, 0.0, 18.470154]], "positions": [[7.261656, 2.404228, 14.941692], [2.287667, 2.34322, 14.941692], [2.275986, 4.945088, 14.718425], [9.851844, 5.017777, 14.941692], [7.407034, -0.10159, 14.941692], [8.618643, 3.662441, 16.676035], [3.520868, 3.698556, 16.676035], [6.051698, 1.131611, 16.676035], [1.011396, 1.151319, 16.74681], [8.616992, 1.171027, 16.676035], [9.851674, 4.936952, 0.010568], [7.326209, -0.10142, 0.010568], [7.342481, 2.404058, 0.010568], [2.287836, 2.424045, 0.010568], [2.275986, 4.945088, 0.010568], [1.011396, 1.151319, 1.744479], [8.616992, 1.171027, 1.815255], [8.618643, 3.662441, 1.815255], [3.520868, 3.698556, 1.815255], [6.051698, 1.131611, 1.815255], [2.287667, 2.34322, 3.549598], [2.275986, 4.945088, 3.772865], [4.793484, 2.488598, 3.549598], [7.407034, -0.10159, 3.549598], [7.261656, 2.404228, 3.549598], [8.144241, 2.110032, 12.784675], [2.581862, 3.225805, 12.784675], [9.557649, 4.135192, 12.784675], [6.524449, 0.192605, 12.784675], [1.011396, 1.151319, 13.007942], [2.275986, 4.945088, 10.979556], [4.32593, 3.430202, 11.050332], [6.320052, 1.936674, 11.050332], [8.348638, 0.365964, 11.050332], [7.81358, 3.930795, 11.050332], [6.58921, 0.144246, 9.245645], [1.011396, 1.151319, 9.245645], [8.07948, 2.158392, 9.245645], [2.533503, 3.161043, 9.245645], [9.606008, 4.199954, 9.245645], [8.348638, 0.365964, 7.440958], [2.755221, 1.401616, 7.440958], [2.275986, 4.945088, 7.511733], [4.32593, 3.430202, 7.440958], [6.320052, 1.936674, 7.440958], [2.581862, 3.225805, 5.706615], [9.557649, 4.135192, 5.706615], [6.524449, 0.192605, 5.706615], [1.011396, 1.151319, 5.483348], [8.144241, 2.110032, 5.706615], [2.203297, -0.124952, 14.941692], [7.346026, 4.872399, 14.941692], [4.805165, -0.113271, 14.718425], [4.793484, 2.488598, 14.941692], [4.877854, 4.956769, 14.941692], [3.560283, 1.133261, 16.676035], [6.050047, -1.359803, 16.676035], [3.522518, 6.18997, 16.676035], [6.069755, 3.680498, 16.74681], [6.087813, 6.229386, 16.676035], [4.793315, 2.407773, 0.010568], [4.797029, 4.956939, 0.010568], [2.284122, -0.125122, 0.010568], [7.346196, 4.953224, 0.010568], [4.805165, -0.113271, 0.010568], [6.069755, 3.680498, 1.744479], [6.087813, 6.229386, 1.815255], [3.560283, 1.133261, 1.815255], [6.050047, -1.359803, 1.815255], [3.522518, 6.18997, 1.815255], [7.346026, 4.872399, 3.549598], [4.805165, -0.113271, 3.772865], [9.851844, 5.017777, 3.549598], [4.877854, 4.956769, 3.549598], [2.203297, -0.124952, 3.549598], [3.085882, -0.419147, 12.784675], [7.640221, 5.754985, 12.784675], [4.499289, 1.606012, 12.784675], [3.995269, 5.250964, 12.784675], [6.069755, 3.680498, 13.007942], [4.805165, -0.113271, 10.979556], [6.85511, -1.628158, 11.050332], [3.790872, 6.995033, 11.050332], [5.819459, 5.424323, 11.050332], [2.755221, 1.401616, 11.050332], [4.060031, 5.202605, 9.245645], [6.069755, 3.680498, 9.245645], [3.02112, -0.370788, 9.245645], [7.591862, 5.690223, 9.245645], [4.547648, 1.670774, 9.245645], [5.819459, 5.424323, 7.440958], [7.81358, 3.930795, 7.440958], [4.805165, -0.113271, 7.511733], [6.85511, -1.628158, 7.440958], [3.790872, 6.995033, 7.440958], [7.640221, 5.754985, 5.706615], [4.499289, 1.606012, 5.706615], [3.995269, 5.250964, 5.706615], [6.069755, 3.680498, 5.483348], [3.085882, -0.419147, 5.706615]]}}, {"cell": "Σ5(100) twist boundary with one Cl", "site": "in place of one Cu, 0.4 Å from site 1, with like sites only 2.35 Å apart, 10 neighbours at 2.30–2.93 Å and the next at 3.25", "energy_from_the_grain_eV": -1.004, "k_mesh": [4, 4, 2], "energy_eV": -657568.1588227927, "stress_GPa": [[0.8777, -0.006, -0.2739], [-0.006, 0.6081, -0.083], [-0.2739, -0.083, -0.597]], "total_site_moment_bohr_magnetons": 0.0, "start_made_by": "relaxation in the learned potential PET-OMat", "start_angstrom": {"symbols": ["Cu", "Cu", "Cu", "Cu", "Cu", "Cu", "Cu", "Cu", "Cu", "Cu", "Cu", "Cu", "Cu", "Cu", "Cu", "Cu", "Cu", "Cu", "Cu", "Cu", "Cu", "Cu", "Cu", "Cu", "Cu", "Cu", "Cu", "Cu", "Cu", "Cu", "Cu", "Cu", "Cu", "Cu", "Cu", "Cu", "Cu", "Cu", "Cu", "Cu", "Cu", "Cu", "Cu", "Cu", "Cu", "Cu", "Cu", "Cu", "Cu", "Cu", "Cu", "Cu", "Cu", "Cl", "Cu", "Cu", "Cu", "Cu", "Cu", "Cu", "Cu", "Cu", "Cu", "Cu", "Cu", "Cu", "Cu", "Cu", "Cu", "Cu", "Cu", "Cu", "Cu", "Cu", "Cu", "Cu", "Cu", "Cu", "Cu", "Cu", "Cu", "Cu", "Cu", "Cu", "Cu", "Cu", "Cu", "Cu", "Cu", "Cu", "Cu", "Cu", "Cu", "Cu", "Cu", "Cu", "Cu", "Cu", "Cu", "Cu"], "cell": [[7.587539, -2.52918, 0.0], [2.52918, 7.587539, 0.0], [0.0, 0.0, 18.470154]], "positions": [[7.420055, 2.404809, 15.031534], [2.301885, 2.416448, 14.964859], [2.314368, 4.982354, 14.72934], [10.004292, 5.008526, 14.967928], [7.453194, -0.09361, 14.930582], [8.737354, 3.688064, 16.723796], [3.620044, 3.756562, 16.685674], [6.156796, 1.121124, 16.736983], [1.09994, 1.187527, 16.781918], [8.711247, 1.182487, 16.719231], [9.958421, 4.961894, 0.035683], [7.421726, -0.085824, 0.050849], [7.435307, 2.429203, 0.029747], [2.391034, 2.46229, 0.033495], [2.386028, 4.970654, 0.035026], [1.102631, 1.18825, 1.768122], [8.711425, 1.190954, 1.830544], [8.717303, 3.685867, 1.818588], [3.621803, 3.729968, 1.851606], [6.144432, 1.153067, 1.836238], [2.395619, 2.36093, 3.569048], [2.31809, 4.946859, 3.780285], [4.898918, 2.499156, 3.556736], [7.497619, -0.058596, 3.598821], [7.352168, 2.44473, 3.533553], [8.037982, 2.10128, 12.775775], [2.40473, 3.204821, 12.733176], [9.428544, 4.147218, 12.82922], [6.471129, 0.131701, 12.774395], [0.980535, 1.121184, 13.004165], [2.166875, 4.937896, 10.964461], [4.21338, 3.38948, 11.051766], [6.213449, 1.910689, 11.061209], [8.236015, 0.349614, 11.015606], [7.733677, 3.915439, 11.021131], [6.48329, 0.12481, 9.237069], [0.914842, 1.128464, 9.236658], [7.977606, 2.138774, 9.234625], [2.435869, 3.139783, 9.240029], [9.5097, 4.183365, 9.231393], [8.249996, 0.343983, 7.451454], [2.666301, 1.379167, 7.4466], [2.182352, 4.935571, 7.507025], [4.233993, 3.403279, 7.435664], [6.218723, 1.913731, 7.430382], [2.468851, 3.217871, 5.738203], [9.443372, 4.126116, 5.672026], [6.443233, 0.163336, 5.706129], [0.974591, 1.133872, 5.497328], [8.054601, 2.080973, 5.722754], [2.331306, 0.004043, 14.993867], [7.535306, 4.836525, 14.913168], [4.854059, -0.267524, 14.725359], [4.94104, 2.606936, 14.719076], [5.041544, 5.180892, 14.834685], [3.633566, 1.163502, 16.751287], [6.156465, -1.352604, 16.691407], [3.648657, 6.215577, 16.684655], [6.201405, 3.75762, 16.781991], [6.20037, 6.258119, 16.701678], [4.896583, 2.449636, 0.024961], [4.898978, 4.984627, 0.026856], [2.372482, -0.104998, 0.049436], [7.455652, 4.989345, 0.048888], [4.901294, -0.088941, 0.036725], [6.159212, 3.717865, 1.769396], [6.182573, 6.248655, 1.836312], [3.656633, 1.165657, 1.82206], [6.146625, -1.331122, 1.85129], [3.621124, 6.205762, 1.839238], [7.460449, 4.882197, 3.573504], [4.847186, -0.113366, 3.776646], [9.959096, 5.024927, 3.55273], [4.973413, 5.00451, 3.603941], [2.294387, -0.078561, 3.537208], [2.949999, -0.518874, 12.794956], [7.525639, 5.75786, 12.740495], [4.331337, 1.511084, 12.804202], [3.857437, 5.206263, 12.752356], [6.076403, 3.755429, 12.894522], [4.701478, -0.121365, 10.983292], [6.766607, -1.653586, 11.037214], [3.674712, 6.96996, 11.041987], [5.704799, 5.400949, 11.009131], [2.649207, 1.361639, 11.043038], [3.954492, 5.176627, 9.235417], [5.968591, 3.649022, 9.241838], [2.91859, -0.394516, 9.239117], [7.497401, 5.681007, 9.241861], [4.44898, 1.649988, 9.243091], [5.722033, 5.398662, 7.457036], [7.724217, 3.911763, 7.448182], [4.709315, -0.119368, 7.509078], [6.765178, -1.649372, 7.431852], [3.689359, 6.972702, 7.428731], [7.525935, 5.748728, 5.739946], [4.382847, 1.593973, 5.67083], [3.915591, 5.217568, 5.709826], [6.032034, 3.661, 5.500351], [2.994935, -0.453002, 5.724775]]}, "relaxed_by_dft_angstrom": {"symbols": ["Cu", "Cu", "Cu", "Cu", "Cu", "Cu", "Cu", "Cu", "Cu", "Cu", "Cu", "Cu", "Cu", "Cu", "Cu", "Cu", "Cu", "Cu", "Cu", "Cu", "Cu", "Cu", "Cu", "Cu", "Cu", "Cu", "Cu", "Cu", "Cu", "Cu", "Cu", "Cu", "Cu", "Cu", "Cu", "Cu", "Cu", "Cu", "Cu", "Cu", "Cu", "Cu", "Cu", "Cu", "Cu", "Cu", "Cu", "Cu", "Cu", "Cu", "Cu", "Cu", "Cu", "Cl", "Cu", "Cu", "Cu", "Cu", "Cu", "Cu", "Cu", "Cu", "Cu", "Cu", "Cu", "Cu", "Cu", "Cu", "Cu", "Cu", "Cu", "Cu", "Cu", "Cu", "Cu", "Cu", "Cu", "Cu", "Cu", "Cu", "Cu", "Cu", "Cu", "Cu", "Cu", "Cu", "Cu", "Cu", "Cu", "Cu", "Cu", "Cu", "Cu", "Cu", "Cu", "Cu", "Cu", "Cu", "Cu", "Cu"], "cell": [[7.587539, -2.52918, 0.0], [2.52918, 7.587539, 0.0], [0.0, 0.0, 18.470154]], "positions": [[7.426973, 2.40184, 15.035712], [2.283029, 2.426225, 14.968522], [2.314731, 4.990999, 14.729067], [10.005907, 5.010795, 14.970431], [7.440332, -0.09592, 14.938364], [8.737631, 3.691255, 16.731377], [3.617227, 3.752559, 16.692997], [6.153526, 1.12312, 16.746873], [1.097737, 1.185953, 16.790754], [8.70888, 1.18524, 16.725036], [9.957973, 4.961216, 0.042385], [7.421425, -0.08632, 0.058096], [7.433497, 2.424792, 0.036402], [2.389935, 2.463458, 0.038256], [2.384826, 4.971504, 0.043404], [1.102895, 1.189165, 1.771021], [8.710216, 1.188665, 1.836705], [8.714567, 3.682514, 1.822367], [3.621292, 3.730776, 1.855533], [6.143381, 1.15499, 1.840688], [2.394635, 2.361548, 3.571404], [2.32085, 4.946338, 3.783356], [4.897229, 2.497239, 3.554688], [7.493328, -0.058507, 3.601198], [7.352277, 2.447398, 3.536813], [8.042987, 2.100331, 12.774554], [2.401598, 3.200377, 12.727484], [9.432272, 4.146398, 12.829104], [6.4757, 0.130707, 12.771098], [0.978552, 1.121874, 13.002992], [2.168869, 4.935773, 10.956729], [4.211088, 3.387762, 11.042377], [6.216673, 1.9083, 11.057081], [8.235885, 0.348296, 11.008461], [7.742285, 3.916018, 11.015894], [6.485695, 0.125104, 9.230342], [0.913124, 1.125893, 9.229146], [7.977864, 2.136241, 9.231613], [2.437234, 3.135932, 9.237655], [9.510572, 4.183672, 9.22606], [8.253283, 0.34612, 7.450108], [2.667128, 1.375614, 7.446392], [2.183276, 4.931426, 7.508801], [4.234735, 3.402297, 7.43808], [6.216731, 1.911557, 7.430563], [2.471113, 3.214046, 5.740354], [9.44645, 4.123713, 5.674697], [6.445193, 0.162307, 5.708971], [0.970538, 1.133366, 5.499102], [8.054649, 2.082048, 5.723875], [2.328484, 0.016414, 14.996355], [7.545809, 4.837353, 14.914912], [4.850335, -0.272118, 14.731394], [4.952215, 2.658898, 14.662965], [5.045611, 5.203957, 14.827104], [3.627335, 1.161218, 16.761019], [6.156665, -1.34892, 16.6977], [3.645675, 6.210907, 16.684985], [6.206307, 3.758654, 16.796452], [6.200735, 6.258079, 16.7054], [4.892317, 2.449962, 0.036736], [4.89874, 4.985554, 0.029958], [2.36895, -0.109587, 0.055093], [7.459047, 4.990791, 0.055543], [4.898402, -0.088901, 0.042837], [6.158782, 3.719747, 1.772099], [6.1814, 6.24641, 1.839692], [3.653231, 1.163213, 1.824476], [6.147118, -1.331765, 1.854301], [3.620211, 6.208076, 1.843447], [7.457591, 4.88318, 3.576533], [4.849046, -0.113417, 3.775973], [9.956534, 5.023652, 3.555175], [4.969439, 5.004248, 3.603626], [2.294553, -0.077782, 3.540689], [2.947621, -0.532893, 12.799841], [7.533996, 5.764802, 12.743319], [4.326328, 1.492124, 12.783744], [3.856017, 5.200609, 12.739803], [6.087925, 3.770784, 12.867892], [4.704233, -0.12906, 10.972695], [6.769738, -1.65381, 11.033709], [3.671354, 6.968738, 11.038142], [5.705112, 5.403517, 11.000024], [2.641944, 1.356261, 11.039128], [3.956511, 5.177315, 9.229116], [5.970582, 3.646273, 9.240817], [2.915582, -0.397064, 9.235278], [7.501441, 5.678754, 9.236697], [4.44786, 1.647745, 9.24254], [5.726954, 5.398178, 7.456826], [7.726206, 3.909671, 7.448488], [4.707351, -0.121353, 7.508691], [6.765261, -1.647493, 7.42828], [3.688544, 6.969038, 7.42485], [7.529189, 5.746785, 5.739875], [4.385317, 1.59326, 5.671432], [3.919669, 5.212261, 5.713912], [6.030358, 3.659941, 5.501205], [2.994431, -0.454693, 5.724168]]}}, {"cell": "Σ5(100) twist boundary with one Cl", "site": "in place of one Cu, 0.3 Å from site 2, 12 neighbours at 2.51–2.95 Å and the next at 3.47", "energy_from_the_grain_eV": -0.805, "k_mesh": [4, 4, 2], "energy_eV": -657567.9470134377, "stress_GPa": [[0.7007, 0.0, -0.0], [0.0, 0.7007, -0.0], [-0.0, -0.0, -0.9009]], "total_site_moment_bohr_magnetons": 0.0, "start_made_by": "relaxation in the learned potential PET-OMat", "start_angstrom": {"symbols": ["Cu", "Cu", "Cu", "Cu", "Cu", "Cu", "Cu", "Cu", "Cu", "Cu", "Cu", "Cu", "Cu", "Cu", "Cu", "Cu", "Cu", "Cu", "Cu", "Cu", "Cu", "Cl", "Cu", "Cu", "Cu", "Cu", "Cu", "Cu", "Cu", "Cu", "Cu", "Cu", "Cu", "Cu", "Cu", "Cu", "Cu", "Cu", "Cu", "Cu", "Cu", "Cu", "Cu", "Cu", "Cu", "Cu", "Cu", "Cu", "Cu", "Cu", "Cu", "Cu", "Cu", "Cu", "Cu", "Cu", "Cu", "Cu", "Cu", "Cu", "Cu", "Cu", "Cu", "Cu", "Cu", "Cu", "Cu", "Cu", "Cu", "Cu", "Cu", "Cu", "Cu", "Cu", "Cu", "Cu", "Cu", "Cu", "Cu", "Cu", "Cu", "Cu", "Cu", "Cu", "Cu", "Cu", "Cu", "Cu", "Cu", "Cu", "Cu", "Cu", "Cu", "Cu", "Cu", "Cu", "Cu", "Cu", "Cu", "Cu"], "cell": [[7.587539, -2.52918, 0.0], [2.52918, 7.587539, 0.0], [0.0, 0.0, 18.470154]], "positions": [[7.261959, 2.407104, 14.936152], [2.288976, 2.346275, 14.936152], [2.276703, 4.948557, 14.71581], [9.851969, 5.02166, 14.936152], [7.411223, -0.099679, 14.934381], [8.621153, 3.665367, 16.663304], [3.519792, 3.702567, 16.663304], [6.05394, 1.131421, 16.658074], [1.012113, 1.154788, 16.731329], [8.618252, 1.176288, 16.663304], [9.854488, 4.945668, -0.009906], [7.318684, -0.108033, -0.021247], [7.337951, 2.409624, -0.009906], [2.286456, 2.422267, -0.009906], [2.276703, 4.948557, 0.00211], [1.012113, 1.154788, 1.733049], [8.590713, 1.151315, 1.75346], [8.59618, 3.692906, 1.75346], [3.544765, 3.675028, 1.75346], [6.052598, 1.129725, 1.791987], [2.29403, 2.277841, 3.551371], [2.276703, 4.948557, 4.043557], [4.777097, 2.481078, 3.53711], [7.396763, -0.081017, 3.53711], [7.193525, 2.40205, 3.551371], [8.147434, 2.113733, 12.788148], [2.582347, 3.231749, 12.788148], [9.558598, 4.136185, 12.788148], [6.524337, 0.200387, 12.788917], [1.012113, 1.154788, 13.008705], [2.276703, 4.948557, 10.987607], [4.326159, 3.43374, 11.061697], [6.320477, 1.941563, 11.064236], [8.349425, 0.369921, 11.061697], [7.814786, 3.934194, 11.061697], [6.586706, 0.144904, 9.270456], [1.012113, 1.154788, 9.26834], [8.078475, 2.160303, 9.266154], [2.535777, 3.16279, 9.266154], [9.605168, 4.205144, 9.266154], [8.343689, 0.360985, 7.474668], [2.767725, 1.392745, 7.475369], [2.276703, 4.948557, 7.538459], [4.335095, 3.428004, 7.474668], [6.30843, 1.928355, 7.475369], [2.569883, 3.149985, 5.785296], [9.571061, 4.21795, 5.785296], [6.526489, 0.184698, 5.712352], [1.012113, 1.154788, 5.494379], [8.065669, 2.126197, 5.785296], [2.200542, -0.119926, 14.934381], [7.345186, 4.872396, 14.934381], [4.805882, -0.109802, 14.713797], [4.795759, 2.495538, 14.934381], [4.878985, 4.96083, 14.936152], [3.564659, 1.138255, 16.658074], [6.047106, -1.35786, 16.658074], [3.522692, 6.191646, 16.663304], [6.070472, 3.683967, 16.731329], [6.087005, 6.236513, 16.658074], [4.804113, 2.402999, -0.021247], [4.802993, 4.95831, -0.009906], [2.293081, -0.111572, -0.021247], [7.336832, 4.964935, -0.021247], [4.805882, -0.109802, -0.006746], [6.070472, 3.683967, 1.733049], [6.088347, 6.238209, 1.791987], [3.566355, 1.136913, 1.791987], [6.04541, -1.356518, 1.791987], [3.550232, 6.216619, 1.75346], [7.363848, 4.886856, 3.53711], [4.805882, -0.109802, 3.771075], [9.846915, 5.090094, 3.551371], [4.947419, 4.965884, 3.551371], [2.215002, -0.138588, 3.53711], [3.087428, -0.419992, 12.788917], [7.645252, 5.759282, 12.788917], [4.495693, 1.608652, 12.788917], [3.99351, 5.254201, 12.788148], [6.070472, 3.683967, 13.008705], [4.805882, -0.109802, 10.997233], [6.857248, -1.624397, 11.064236], [3.79152, 6.998013, 11.061697], [5.820468, 5.426371, 11.064236], [2.754517, 1.404792, 11.064236], [4.06247, 5.207631, 9.266154], [6.070472, 3.683967, 9.26834], [3.025059, -0.364509, 9.270456], [7.589769, 5.696913, 9.270456], [4.551176, 1.671021, 9.270456], [5.832515, 5.43958, 7.475369], [7.80585, 3.93993, 7.474668], [4.805882, -0.109802, 7.525534], [6.844039, -1.61235, 7.475369], [3.797256, 7.006949, 7.474668], [7.629563, 5.75713, 5.712352], [4.511382, 1.610804, 5.712352], [4.075275, 5.241738, 5.785296], [6.070472, 3.683967, 5.494379], [3.085276, -0.404303, 5.712352]]}, "relaxed_by_dft_angstrom": {"symbols": ["Cu", "Cu", "Cu", "Cu", "Cu", "Cu", "Cu", "Cu", "Cu", "Cu", "Cu", "Cu", "Cu", "Cu", "Cu", "Cu", "Cu", "Cu", "Cu", "Cu", "Cu", "Cl", "Cu", "Cu", "Cu", "Cu", "Cu", "Cu", "Cu", "Cu", "Cu", "Cu", "Cu", "Cu", "Cu", "Cu", "Cu", "Cu", "Cu", "Cu", "Cu", "Cu", "Cu", "Cu", "Cu", "Cu", "Cu", "Cu", "Cu", "Cu", "Cu", "Cu", "Cu", "Cu", "Cu", "Cu", "Cu", "Cu", "Cu", "Cu", "Cu", "Cu", "Cu", "Cu", "Cu", "Cu", "Cu", "Cu", "Cu", "Cu", "Cu", "Cu", "Cu", "Cu", "Cu", "Cu", "Cu", "Cu", "Cu", "Cu", "Cu", "Cu", "Cu", "Cu", "Cu", "Cu", "Cu", "Cu", "Cu", "Cu", "Cu", "Cu", "Cu", "Cu", "Cu", "Cu", "Cu", "Cu", "Cu", "Cu"], "cell": [[7.587539, -2.52918, 0.0], [2.52918, 7.587539, 0.0], [0.0, 0.0, 18.470154]], "positions": [[7.262221, 2.408186, 14.934993], [2.287893, 2.346536, 14.934993], [2.276703, 4.948557, 14.720705], [9.853051, 5.021398, 14.934993], [7.411292, -0.097708, 14.931815], [8.619219, 3.664738, 16.661962], [3.521726, 3.703196, 16.661962], [6.053732, 1.134191, 16.652544], [1.012113, 1.154788, 16.72911], [8.618881, 1.174354, 16.661962], [9.853878, 4.946399, -0.014293], [7.315927, -0.108158, -0.028304], [7.33722, 2.409013, -0.014293], [2.287067, 2.421535, -0.014293], [2.276703, 4.948557, 0.000236], [1.012113, 1.154788, 1.726897], [8.58689, 1.147493, 1.745295], [8.592358, 3.696729, 1.745295], [3.548587, 3.671205, 1.745295], [6.052086, 1.128102, 1.78714], [2.288288, 2.27172, 3.547925], [2.276703, 4.948557, 4.078374], [4.776703, 2.472528, 3.535], [7.388213, -0.080623, 3.535], [7.187404, 2.407792, 3.547925], [8.147657, 2.112859, 12.789391], [2.583221, 3.231972, 12.789391], [9.557724, 4.135962, 12.789391], [6.526019, 0.196295, 12.787341], [1.012113, 1.154788, 13.004647], [2.276703, 4.948557, 10.987266], [4.324433, 3.4358, 11.062155], [6.321006, 1.939788, 11.066019], [8.351484, 0.371647, 11.062155], [7.816512, 3.932135, 11.062155], [6.588531, 0.144358, 9.275641], [1.012113, 1.154788, 9.274023], [8.077108, 2.159449, 9.267333], [2.536631, 3.161423, 9.267333], [9.604314, 4.206511, 9.267333], [8.343983, 0.358861, 7.478075], [2.770054, 1.388893, 7.483191], [2.276703, 4.948557, 7.545449], [4.337219, 3.428299, 7.478075], [6.304578, 1.926026, 7.483191], [2.570116, 3.138523, 5.796342], [9.570828, 4.229411, 5.796342], [6.525642, 0.182934, 5.71505], [1.012113, 1.154788, 5.496948], [8.054208, 2.125963, 5.796342], [2.200473, -0.121897, 14.931815], [7.347157, 4.872327, 14.931815], [4.805882, -0.109802, 14.711058], [4.793788, 2.495607, 14.931815], [4.878724, 4.959748, 14.934993], [3.561889, 1.138047, 16.652544], [6.049876, -1.357652, 16.652544], [3.522064, 6.19358, 16.661962], [6.070472, 3.683967, 16.72911], [6.087213, 6.233743, 16.652544], [4.804238, 2.400242, -0.028304], [4.803725, 4.958921, -0.014293], [2.295838, -0.111447, -0.028304], [7.336707, 4.967692, -0.028304], [4.805882, -0.109802, -0.016304], [6.070472, 3.683967, 1.726897], [6.088859, 6.239832, 1.78714], [3.567978, 1.136401, 1.78714], [6.043787, -1.356006, 1.78714], [3.554055, 6.220441, 1.745295], [7.364242, 4.895406, 3.535], [4.805882, -0.109802, 3.7683], [9.852657, 5.096215, 3.547925], [4.95354, 4.960142, 3.547925], [2.223552, -0.138982, 3.535], [3.085746, -0.4159, 12.787341], [7.64116, 5.7576, 12.787341], [4.499785, 1.610334, 12.787341], [3.993288, 5.255075, 12.789391], [6.070472, 3.683967, 13.004647], [4.805882, -0.109802, 10.997054], [6.855473, -1.624926, 11.066019], [3.78946, 6.996287, 11.062155], [5.819938, 5.428146, 11.066019], [2.756292, 1.405322, 11.066019], [4.063837, 5.208485, 9.267333], [6.070472, 3.683967, 9.274023], [3.023233, -0.363962, 9.275641], [7.589222, 5.695087, 9.275641], [4.551722, 1.672847, 9.275641], [5.836367, 5.441908, 7.483191], [7.803726, 3.939636, 7.478075], [4.805882, -0.109802, 7.534101], [6.841711, -1.608498, 7.483191], [3.796961, 7.009073, 7.478075], [7.627799, 5.757977, 5.71505], [4.513146, 1.609957, 5.71505], [4.086737, 5.241971, 5.796342], [6.070472, 3.683967, 5.496948], [3.086123, -0.402539, 5.71505]]}}, {"cell": "Σ5(100) twist boundary with one Cl", "site": "in place of one Cu, 1.1 Å from site 3, with like sites only 2.49 Å apart, 6 neighbours at 2.36–2.62 Å and the next at 3.04", "energy_from_the_grain_eV": -0.485, "k_mesh": [4, 4, 2], "energy_eV": -657567.6195326458, "stress_GPa": [[0.1201, 0.1004, 0.452], [0.1004, 0.3781, -0.0753], [0.452, -0.0753, -1.0316]], "total_site_moment_bohr_magnetons": 0.0, "start_made_by": "relaxation in the learned potential PET-OMat", "start_angstrom": {"symbols": ["Cu", "Cu", "Cu", "Cu", "Cu", "Cu", "Cu", "Cu", "Cu", "Cu", "Cu", "Cu", "Cu", "Cu", "Cu", "Cu", "Cu", "Cu", "Cu", "Cu", "Cu", "Cu", "Cu", "Cu", "Cu", "Cu", "Cu", "Cu", "Cu", "Cu", "Cu", "Cu", "Cu", "Cu", "Cu", "Cu", "Cu", "Cu", "Cu", "Cu", "Cu", "Cu", "Cu", "Cu", "Cu", "Cu", "Cu", "Cu", "Cu", "Cu", "Cu", "Cu", "Cu", "Cu", "Cu", "Cl", "Cu", "Cu", "Cu", "Cu", "Cu", "Cu", "Cu", "Cu", "Cu", "Cu", "Cu", "Cu", "Cu", "Cu", "Cu", "Cu", "Cu", "Cu", "Cu", "Cu", "Cu", "Cu", "Cu", "Cu", "Cu", "Cu", "Cu", "Cu", "Cu", "Cu", "Cu", "Cu", "Cu", "Cu", "Cu", "Cu", "Cu", "Cu", "Cu", "Cu", "Cu", "Cu", "Cu", "Cu"], "cell": [[7.587539, -2.52918, 0.0], [2.52918, 7.587539, 0.0], [0.0, 0.0, 18.470154]], "positions": [[7.193673, 2.452254, 14.946126], [2.178876, 2.625696, 14.959994], [2.181482, 5.109857, 14.772833], [9.409881, 5.23446, 14.833835], [7.402862, 0.008164, 14.970154], [8.455618, 3.742543, 16.693591], [3.410375, 3.697542, 16.806419], [5.984787, 1.152441, 16.738871], [0.820447, 1.152074, 16.730055], [8.520472, 1.236973, 16.753802], [9.720207, 4.951159, 0.051337], [7.203875, -0.096079, 0.049044], [7.214945, 2.422767, 0.067423], [2.138628, 2.415222, 0.052502], [2.128453, 4.971398, 0.072956], [0.88558, 1.144507, 1.790392], [8.477631, 1.19011, 1.860998], [8.483008, 3.674262, 1.87478], [3.382844, 3.689583, 1.831763], [5.92309, 1.142256, 1.851204], [2.138065, 2.365691, 3.567601], [2.211414, 4.962847, 3.78682], [4.63569, 2.496939, 3.597852], [7.281853, -0.118774, 3.544785], [7.136382, 2.384133, 3.632236], [8.272535, 2.105209, 12.825109], [2.788721, 3.253904, 12.796241], [9.793579, 4.142998, 12.763903], [6.668122, 0.168084, 12.732708], [1.12288, 1.282295, 12.939946], [2.432067, 4.949998, 10.98479], [4.479849, 3.445172, 11.017597], [6.485468, 1.940438, 11.022864], [8.503682, 0.402712, 11.037583], [7.984169, 3.914147, 11.067519], [6.734727, 0.152499, 9.246142], [1.163713, 1.171636, 9.249129], [8.236505, 2.172417, 9.237858], [2.681057, 3.171716, 9.246232], [9.756234, 4.201974, 9.248528], [8.500317, 0.382279, 7.442315], [2.89513, 1.419917, 7.437692], [2.418251, 4.941008, 7.515223], [4.461775, 3.44333, 7.463601], [6.464639, 1.952678, 7.467274], [2.755928, 3.23323, 5.670121], [9.726963, 4.131814, 5.75366], [6.66012, 0.214428, 5.751885], [1.077692, 1.178275, 5.522178], [8.258786, 2.131656, 5.715966], [1.523114, -0.554956, 14.508879], [7.040071, 4.924956, 14.961014], [5.049238, -0.201892, 14.576381], [4.745505, 2.414349, 14.948647], [4.639508, 4.764841, 15.013751], [3.20197, 0.656297, 15.7835], [5.881566, -1.320967, 16.751728], [3.340511, 6.208881, 16.728319], [5.930048, 3.639081, 16.804726], [5.886049, 6.12069, 16.785916], [4.657765, 2.385578, 0.061987], [4.652375, 4.952638, 0.088687], [2.125082, -0.11837, 0.069969], [7.20897, 4.956832, 0.070626], [4.659507, -0.101257, 0.062233], [5.947706, 3.666588, 1.799804], [5.951147, 6.245077, 1.85009], [3.420217, 1.134364, 1.855087], [5.924622, -1.358029, 1.841912], [3.382144, 6.201195, 1.873548], [7.193442, 4.9042, 3.567413], [4.745198, -0.08958, 3.784099], [9.701429, 5.03684, 3.605695], [4.74862, 4.931717, 3.539583], [2.087177, -0.147093, 3.630497], [3.239366, -0.388042, 12.775985], [7.789393, 5.671768, 12.796783], [4.696099, 1.621022, 12.723671], [4.206015, 5.252674, 12.744662], [6.157559, 3.657867, 12.979744], [4.948713, -0.125702, 10.977814], [6.995499, -1.630556, 11.023835], [3.959984, 7.01756, 11.034361], [5.991463, 5.424974, 11.039298], [2.907728, 1.427072, 11.055378], [4.212498, 5.219081, 9.246724], [6.228109, 3.690604, 9.24487], [3.173385, -0.356651, 9.246331], [7.738331, 5.688269, 9.248994], [4.691036, 1.673467, 9.246966], [5.971429, 5.440515, 7.44173], [7.955108, 3.947107, 7.437917], [4.942787, -0.120092, 7.519476], [6.989413, -1.617797, 7.463332], [3.937168, 7.015201, 7.468057], [7.811377, 5.760317, 5.672652], [4.670118, 1.60468, 5.754672], [4.133949, 5.277507, 5.748397], [6.135826, 3.708666, 5.522294], [3.203499, -0.393775, 5.716512]]}, "relaxed_by_dft_angstrom": {"symbols": ["Cu", "Cu", "Cu", "Cu", "Cu", "Cu", "Cu", "Cu", "Cu", "Cu", "Cu", "Cu", "Cu", "Cu", "Cu", "Cu", "Cu", "Cu", "Cu", "Cu", "Cu", "Cu", "Cu", "Cu", "Cu", "Cu", "Cu", "Cu", "Cu", "Cu", "Cu", "Cu", "Cu", "Cu", "Cu", "Cu", "Cu", "Cu", "Cu", "Cu", "Cu", "Cu", "Cu", "Cu", "Cu", "Cu", "Cu", "Cu", "Cu", "Cu", "Cu", "Cu", "Cu", "Cu", "Cu", "Cl", "Cu", "Cu", "Cu", "Cu", "Cu", "Cu", "Cu", "Cu", "Cu", "Cu", "Cu", "Cu", "Cu", "Cu", "Cu", "Cu", "Cu", "Cu", "Cu", "Cu", "Cu", "Cu", "Cu", "Cu", "Cu", "Cu", "Cu", "Cu", "Cu", "Cu", "Cu", "Cu", "Cu", "Cu", "Cu", "Cu", "Cu", "Cu", "Cu", "Cu", "Cu", "Cu", "Cu", "Cu"], "cell": [[7.587539, -2.52918, 0.0], [2.52918, 7.587539, 0.0], [0.0, 0.0, 18.470154]], "positions": [[7.20441, 2.436506, 14.94673], [2.169171, 2.676751, 14.946096], [2.184202, 5.136887, 14.771752], [9.404694, 5.223503, 14.841814], [7.397266, -0.008919, 14.982616], [8.453857, 3.737661, 16.704409], [3.409888, 3.705659, 16.812462], [5.992441, 1.152697, 16.747017], [0.818445, 1.153838, 16.750898], [8.519507, 1.234428, 16.766506], [9.719052, 4.945606, 0.062572], [7.207288, -0.095145, 0.057815], [7.215245, 2.424737, 0.078464], [2.144607, 2.414288, 0.062451], [2.126965, 4.970353, 0.082358], [0.887523, 1.146089, 1.796186], [8.482796, 1.185964, 1.866559], [8.480163, 3.675631, 1.881818], [3.390547, 3.688444, 1.834764], [5.928239, 1.141589, 1.856987], [2.145841, 2.365097, 3.569601], [2.20698, 4.959206, 3.786023], [4.643571, 2.495362, 3.601], [7.287014, -0.117939, 3.552577], [7.142976, 2.387038, 3.628717], [8.279224, 2.112108, 12.81671], [2.786496, 3.250382, 12.772996], [9.792447, 4.147035, 12.756391], [6.670872, 0.174556, 12.739319], [1.119384, 1.281772, 12.922569], [2.434638, 4.954536, 10.973742], [4.48273, 3.443442, 11.009722], [6.487422, 1.939554, 11.015578], [8.502976, 0.406694, 11.031676], [7.984106, 3.912972, 11.060353], [6.735585, 0.152757, 9.242663], [1.162801, 1.172109, 9.249004], [8.235582, 2.172596, 9.23277], [2.680904, 3.170792, 9.244922], [9.753642, 4.205479, 9.245905], [8.497608, 0.382714, 7.441526], [2.892044, 1.417551, 7.439431], [2.416323, 4.941817, 7.517111], [4.458613, 3.443786, 7.465259], [6.460769, 1.95132, 7.468753], [2.748062, 3.232264, 5.674389], [9.724217, 4.129757, 5.753308], [6.654148, 0.214988, 5.751534], [1.077135, 1.175835, 5.52213], [8.252369, 2.132587, 5.719262], [1.513428, -0.564839, 14.486696], [7.04171, 4.908128, 14.968216], [5.051281, -0.21631, 14.5747], [4.753618, 2.419317, 14.9436], [4.639709, 4.766549, 15.021432], [3.177817, 0.667609, 15.713401], [5.883903, -1.32301, 16.758761], [3.340285, 6.21038, 16.732478], [5.93115, 3.637892, 16.81332], [5.892252, 6.13521, 16.788317], [4.660076, 2.384813, 0.066813], [4.652612, 4.957598, 0.088126], [2.124532, -0.122286, 0.080735], [7.210124, 4.960594, 0.074922], [4.663791, -0.101147, 0.071192], [5.945024, 3.670082, 1.801246], [5.951065, 6.241807, 1.853895], [3.423321, 1.132291, 1.862576], [5.926346, -1.356011, 1.848839], [3.382555, 6.199362, 1.880692], [7.193563, 4.907286, 3.568849], [4.743674, -0.089093, 3.786148], [9.704998, 5.036573, 3.60738], [4.748454, 4.930843, 3.545452], [2.091813, -0.146899, 3.630026], [3.238791, -0.387356, 12.753015], [7.788266, 5.668479, 12.796467], [4.702464, 1.621385, 12.715678], [4.205907, 5.24515, 12.744169], [6.165546, 3.655081, 12.975056], [4.952714, -0.12641, 10.973332], [6.992913, -1.625808, 11.020344], [3.95853, 7.015575, 11.031123], [5.990194, 5.422631, 11.036252], [2.909996, 1.424696, 11.048304], [4.213634, 5.22019, 9.243031], [6.226952, 3.690561, 9.241824], [3.171711, -0.358692, 9.243753], [7.737137, 5.685983, 9.247162], [4.688697, 1.670971, 9.243073], [5.971198, 5.43929, 7.439078], [7.95403, 3.945744, 7.437205], [4.940777, -0.122259, 7.520455], [6.988308, -1.617379, 7.463244], [3.933903, 7.01323, 7.468682], [7.810224, 5.757675, 5.674497], [4.663872, 1.60507, 5.757218], [4.130304, 5.275042, 5.748826], [6.136434, 3.704399, 5.523846], [3.19949, -0.395166, 5.719319]]}}, {"cell": "Σ5(100) twist boundary with one Cl", "site": "interstitial, with like sites only 2.02 Å apart, 6 neighbours at 2.26–2.59 Å and the next at 2.89", "energy_from_the_grain_eV": -0.478, "k_mesh": [4, 4, 2], "energy_eV": -664198.7800539446, "stress_GPa": [[-1.2328, 0.0427, 0.0174], [0.0427, -0.971, 0.2581], [0.0174, 0.2581, -1.956]], "total_site_moment_bohr_magnetons": 0.0, "start_made_by": "relaxation in the learned potential PET-OMat", "start_angstrom": {"symbols": ["Cu", "Cu", "Cu", "Cu", "Cu", "Cu", "Cu", "Cu", "Cu", "Cu", "Cu", "Cu", "Cu", "Cu", "Cu", "Cu", "Cu", "Cu", "Cu", "Cu", "Cu", "Cu", "Cu", "Cu", "Cu", "Cu", "Cu", "Cu", "Cu", "Cu", "Cu", "Cu", "Cu", "Cu", "Cu", "Cu", "Cu", "Cu", "Cu", "Cu", "Cu", "Cu", "Cu", "Cu", "Cu", "Cu", "Cu", "Cu", "Cu", "Cu", "Cu", "Cu", "Cu", "Cu", "Cu", "Cu", "Cu", "Cu", "Cu", "Cu", "Cu", "Cu", "Cu", "Cu", "Cu", "Cu", "Cu", "Cu", "Cu", "Cu", "Cu", "Cu", "Cu", "Cu", "Cu", "Cu", "Cu", "Cu", "Cu", "Cu", "Cu", "Cu", "Cu", "Cu", "Cu", "Cu", "Cu", "Cu", "Cu", "Cu", "Cu", "Cu", "Cu", "Cu", "Cu", "Cu", "Cu", "Cu", "Cu", "Cu", "Cl"], "cell": [[7.587539, -2.52918, 0.0], [2.52918, 7.587539, 0.0], [0.0, 0.0, 18.470154]], "positions": [[7.29988, 2.264293, 14.963397], [2.273033, 2.347327, 14.954195], [2.265836, 4.913577, 14.726269], [9.852782, 4.898675, 14.978767], [7.341642, -0.224336, 15.051337], [8.603009, 3.549736, 16.706994], [3.524598, 3.572597, 16.710234], [6.062086, 1.046385, 16.766631], [1.019744, 1.049861, 16.766467], [8.619541, 1.070026, 16.715294], [9.850983, 4.828234, 0.039299], [7.333921, -0.212026, 0.034213], [7.347263, 2.30129, 0.046711], [2.282968, 2.322795, 0.037793], [2.271363, 4.835736, 0.030134], [1.023513, 1.054298, 1.749715], [8.619828, 1.067757, 1.83967], [8.6081, 3.55928, 1.823281], [3.508023, 3.599484, 1.824803], [6.047605, 1.025332, 1.800541], [2.308083, 2.246813, 3.583231], [2.253485, 4.906996, 3.753551], [4.808932, 2.393537, 3.50402], [7.387252, -0.222187, 3.519612], [7.241141, 2.279908, 3.549433], [8.183551, 2.380309, 12.74431], [2.389023, 3.340344, 12.730328], [9.759667, 4.164874, 12.717717], [6.436412, 0.780008, 13.048497], [0.639109, 1.528694, 12.961222], [2.242821, 5.060278, 10.886986], [4.261323, 3.577463, 10.885588], [6.289598, 2.109286, 10.983871], [8.239495, 0.557047, 10.986406], [7.819505, 4.146738, 11.079095], [6.549463, 0.272587, 9.194688], [0.963903, 1.273983, 9.159143], [8.035336, 2.306936, 9.18812], [2.473056, 3.314465, 9.132631], [9.561837, 4.318301, 9.171718], [8.301181, 0.483386, 7.374101], [2.731518, 1.520676, 7.415492], [2.253521, 5.072734, 7.452266], [4.304833, 3.556354, 7.390848], [6.292048, 2.051782, 7.398628], [2.543812, 3.328654, 5.676327], [9.525744, 4.250134, 5.686809], [6.502035, 0.347463, 5.61638], [0.976982, 1.211084, 5.468743], [8.129809, 2.258063, 5.69787], [2.211784, -0.273649, 15.051762], [7.357605, 4.730608, 14.942829], [4.84806, -0.187619, 14.951624], [4.835746, 2.310132, 14.957923], [4.78924, 4.766004, 14.988571], [3.541273, 1.050471, 16.714446], [6.051016, -1.501442, 16.752478], [3.499873, 6.071878, 16.716581], [6.075385, 3.559236, 16.766422], [6.077217, 6.084527, 16.705356], [4.787402, 2.311049, 0.045846], [4.794267, 4.844157, 0.027054], [2.279752, -0.235676, 0.024302], [7.334964, 4.840857, 0.03444], [4.787333, -0.223167, 0.026109], [6.077751, 3.588278, 1.756864], [6.0824, 6.127198, 1.830524], [3.544228, 1.031388, 1.818162], [6.03437, -1.461894, 1.813179], [3.521634, 6.085089, 1.804441], [7.36241, 4.775937, 3.572352], [4.776484, -0.150717, 3.739926], [9.864223, 4.924652, 3.499892], [4.858259, 4.843854, 3.52871], [2.180143, -0.243808, 3.553353], [3.577964, -1.594696, 13.334366], [8.407724, 6.039901, 13.145907], [4.390095, 1.923136, 12.635742], [3.97042, 5.102555, 12.736058], [6.064158, 3.608579, 13.01501], [4.886226, -0.057753, 11.083178], [6.872766, -1.521908, 10.947827], [3.780614, 7.040951, 10.90254], [5.801012, 5.512741, 10.968907], [2.697555, 1.618842, 10.821849], [4.047481, 5.332764, 9.14577], [6.067267, 3.814767, 9.175886], [3.046985, -0.255818, 9.203346], [7.573107, 5.830297, 9.212697], [4.546925, 1.770575, 9.199632], [5.80467, 5.546111, 7.37531], [7.782091, 4.065878, 7.396052], [4.801192, 0.002465, 7.45153], [6.817835, -1.500054, 7.380385], [3.771301, 7.113989, 7.396381], [7.611519, 5.862188, 5.652821], [4.45742, 1.72529, 5.693058], [3.980212, 5.39226, 5.637156], [6.037446, 3.735405, 5.461965], [3.075891, -0.27395, 5.699115], [2.643857, 0.398506, 12.851997]]}, "relaxed_by_dft_angstrom": {"symbols": ["Cu", "Cu", "Cu", "Cu", "Cu", "Cu", "Cu", "Cu", "Cu", "Cu", "Cu", "Cu", "Cu", "Cu", "Cu", "Cu", "Cu", "Cu", "Cu", "Cu", "Cu", "Cu", "Cu", "Cu", "Cu", "Cu", "Cu", "Cu", "Cu", "Cu", "Cu", "Cu", "Cu", "Cu", "Cu", "Cu", "Cu", "Cu", "Cu", "Cu", "Cu", "Cu", "Cu", "Cu", "Cu", "Cu", "Cu", "Cu", "Cu", "Cu", "Cu", "Cu", "Cu", "Cu", "Cu", "Cu", "Cu", "Cu", "Cu", "Cu", "Cu", "Cu", "Cu", "Cu", "Cu", "Cu", "Cu", "Cu", "Cu", "Cu", "Cu", "Cu", "Cu", "Cu", "Cu", "Cu", "Cu", "Cu", "Cu", "Cu", "Cu", "Cu", "Cu", "Cu", "Cu", "Cu", "Cu", "Cu", "Cu", "Cu", "Cu", "Cu", "Cu", "Cu", "Cu", "Cu", "Cu", "Cu", "Cu", "Cu", "Cl"], "cell": [[7.587539, -2.52918, 0.0], [2.52918, 7.587539, 0.0], [0.0, 0.0, 18.470154]], "positions": [[7.298491, 2.273055, 14.963966], [2.272087, 2.36109, 14.963898], [2.26391, 4.916298, 14.729583], [9.845456, 4.902529, 14.979377], [7.343469, -0.222131, 15.05594], [8.601212, 3.550531, 16.713074], [3.528176, 3.574064, 16.714776], [6.066287, 1.050892, 16.771675], [1.020232, 1.053289, 16.772583], [8.620017, 1.076025, 16.718412], [9.848399, 4.828635, 0.041936], [7.33687, -0.209155, 0.036888], [7.349878, 2.302336, 0.050969], [2.28419, 2.324644, 0.042201], [2.273033, 4.83552, 0.035373], [1.025009, 1.050834, 1.748802], [8.621483, 1.066809, 1.840044], [8.608602, 3.560346, 1.82625], [3.511502, 3.600892, 1.827482], [6.046776, 1.026934, 1.797993], [2.310148, 2.248482, 3.581344], [2.252981, 4.903158, 3.752973], [4.811535, 2.390594, 3.501953], [7.388954, -0.219819, 3.514058], [7.242888, 2.279066, 3.548779], [8.180444, 2.374306, 12.741328], [2.385929, 3.350861, 12.727146], [9.75562, 4.156029, 12.717001], [6.430246, 0.782196, 13.056941], [0.636603, 1.534087, 12.964955], [2.240124, 5.057724, 10.877422], [4.259907, 3.579171, 10.878604], [6.28989, 2.107468, 10.983022], [8.239695, 0.554871, 10.981795], [7.821653, 4.134715, 11.0642], [6.551903, 0.270944, 9.189598], [0.962027, 1.269721, 9.157751], [8.031029, 2.306574, 9.18075], [2.471179, 3.314846, 9.126643], [9.561485, 4.317882, 9.16741], [8.298003, 0.484927, 7.373174], [2.732739, 1.516712, 7.41444], [2.254448, 5.073592, 7.452568], [4.300549, 3.553988, 7.387909], [6.287813, 2.049504, 7.389894], [2.538389, 3.325235, 5.677808], [9.528776, 4.248868, 5.686253], [6.501607, 0.343787, 5.609298], [0.978275, 1.218565, 5.470408], [8.129346, 2.257545, 5.695648], [2.213142, -0.272367, 15.069311], [7.348242, 4.742706, 14.960496], [4.853153, -0.19611, 14.969976], [4.840472, 2.308379, 14.964036], [4.787452, 4.766985, 14.986916], [3.542637, 1.053556, 16.720227], [6.053769, -1.499301, 16.759889], [3.493996, 6.069844, 16.717948], [6.075268, 3.560009, 16.774201], [6.074036, 6.081809, 16.710209], [4.785106, 2.313049, 0.049996], [4.793226, 4.844352, 0.030234], [2.279047, -0.238447, 0.024206], [7.336577, 4.841853, 0.038906], [4.787794, -0.222147, 0.026007], [6.078536, 3.587362, 1.756571], [6.081679, 6.124361, 1.829589], [3.542098, 1.029186, 1.815985], [6.037451, -1.459241, 1.813187], [3.519903, 6.086976, 1.807351], [7.362212, 4.776997, 3.570002], [4.775402, -0.154865, 3.737534], [9.863666, 4.926323, 3.503378], [4.857398, 4.845099, 3.527877], [2.180663, -0.243905, 3.55538], [3.575125, -1.591369, 13.338828], [8.408136, 6.036186, 13.15], [4.392833, 1.940892, 12.633489], [3.973014, 5.094124, 12.729585], [6.072444, 3.613096, 13.015727], [4.890449, -0.055805, 11.06335], [6.873518, -1.52758, 10.952507], [3.781883, 7.033238, 10.899471], [5.806628, 5.501681, 10.9665], [2.698541, 1.622709, 10.813171], [4.053166, 5.331603, 9.141441], [6.066938, 3.809523, 9.167202], [3.046506, -0.260993, 9.195751], [7.574264, 5.824458, 9.205738], [4.546978, 1.769259, 9.196341], [5.806743, 5.54369, 7.370532], [7.784505, 4.062223, 7.391331], [4.80353, 0.00159, 7.446908], [6.816394, -1.500929, 7.37625], [3.77078, 7.113168, 7.392956], [7.610192, 5.859059, 5.652396], [4.455664, 1.724893, 5.68973], [3.979391, 5.387683, 5.637214], [6.036043, 3.739549, 5.460996], [3.074159, -0.275301, 5.699674], [2.646732, 0.40925, 12.86221]]}}], "run_times": ["r²SCAN equation of state in the DFT code (1 atoms): 16 s on 16 vCPUs (Intel Xeon).", "vibrations with the learned potential PET-OMat (108 atoms): 66 s on 16 vCPUs (Intel Xeon).", "search for sites, and vibrations, with the learned potential PET-OMat, 4 runs (88 to 108 atoms): 94 to 251 s each on 16 vCPUs (Intel Xeon).", "r²SCAN relaxation, 16 runs (88 to 108 atoms): 35 to 1,225 s each on 16 vCPUs (AMD EPYC).", "search for the boundary's structure with the learned potential PET-OMat, 3 runs (88 to 100 atoms): 44 to 54 s each on 16 vCPUs (Intel Xeon)."]}